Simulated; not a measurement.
{"material": "Au in Ni at 400 K", "family": "solutes at the grain boundaries of a chip's metals", "design": {"metal": "Ni", "solute": "Au", "kelvin": 400}, "subject": "A solute's segregation to high-angle grain boundaries of a metal", "method": "The DFT code: r²SCAN with PAW at 420 eV and Gaussian smearing of 0.2 eV, extrapolated to none, with spin where the host is Ni, and a starting spin on solutes that may keep one. One solute lies in a cube of 108 atoms, or at one of three high-angle boundaries in a periodic bicrystal of 88 to 100. The learned potential PET-OMat (or PET-MAD, for O and F in Ni) picks up to four sites at each, and DFT relaxes them. The boundaries' widths, the harmonic vibrations and the thermal expansion come from such a potential. White and Coghlan's isotherm combines the sites. Each energy is corrected, from DFT's stress, for the strain that the cell would release if the grain could swell or the boundary widen. The boundary's stiffness is the potential's.", "check_against_measurements": {"summary": "Fourteen pairs, eleven in Cu or Ni and one each in Al, Pt and Nb, were compared with tracer diffusion, Auger spectra, microanalysis and boundary energies (among them Divinski and co-workers' on Ag, Bi, Ge and Ni in Cu), whose methods can differ by 0.3 eV, and by 0.9 for Fe in Cu. The change between two solutes, which was tested only in Cu and Ni, was 0.28 eV off, against 0.46 for predicting no change (in Cu alone, 0.27 against 0.34), with 17 of 18 large changes in the right direction, and our values were on average 0.2 eV too strong, and up to 0.5, or 0.7 for Co in Nb, a metal that isn't offered because one of our boundaries in it is unsound. The measured values were about 0.6 of ours, so the error grows with the strength, and none stronger than −1.1 eV was checked outside Fe. In Fe, which isn't offered, ten pairs did worse than predicting no change (0.55 against 0.35). Six more pairs, whose measurements are probably only bounds, came out 0.2 to 0.7 eV stronger than those, and nothing checks a solute in Ag, the deepest site or the added volume. The clean boundaries' energies, which the reports print, failed a check against hot metals (0.92 J/m² in Cu, against 0.63).", "properties": {"free energy of segregation to the boundaries": {"bar": "missed, with an error in a change of 0.28 eV on the fourteen pairs that we picked after seeing the measurements and before calculating, which is just at the bar and beats the 0.46 of predicting no change, and of 0.47 eV, with 12 of 18 large changes in the right direction, under the rules as first written, where predicting no change gives 0.39", "least_change_taken_as_resolved": "0.55 eV"}}, "failed": {"a clean boundary's energy": "an error in a change of 0.60 in the logarithm, against a bar of 0.30 and 0.50 for predicting no change"}}, "limits": "Three ordered boundaries stand for a polycrystal's. The sites fill independently, so solutes neither attract nor repel one another, beyond their own images 7 to 10 Å away. Whether the solute would dissolve or precipitate isn't tested. A site is set aside if the boundary rebuilds around it and stays so without the solute. In the small cell one grain can slide about 1 Å towards a solute. Such sites are kept, and their number is rough. A solute with no preference comes out near −0.05 eV, since the sites that are counted can make several monolayers. A solute with spin starts from one state in each cell, and no lower one is sought. In test cells of non-magnetic metals, of which only Cu's had a grain boundary, other starts lowered none by more than 0.13 eV, except Co in Au (0.7 eV).", "values": [{"property": "volume that one dissolved atom adds", "value": 7.645, "unit": "Å³"}, {"property": "free energy of segregation to the boundaries", "value": -0.609, "unit": "eV"}, {"property": "segregation energy at the deepest site that was calculated", "value": -0.97, "unit": "eV"}], "free_energy_of_segregation_eV_by_kelvin": {"400": -0.609, "500": -0.606, "600": -0.598, "700": -0.589, "800": -0.58, "900": -0.571}, "report": "Ni is fcc here, with a = 3.478 Å and a bulk modulus of 220 GPa, and is ferromagnetic, with 0.80 µB an atom.\nIn the grain, Au (in place of one Ni, 12 neighbours at 2.53 Å and the next at 3.48) changes the volume by +7.64 Å³, or +73% of one Ni atom's. The learned potential PET-OMat relaxed that cell, and r²SCAN's forces on it were too small to ask for a further step.\nThe energy to move one Au from the grain to each site, without vibrations, so that a negative one attracts it. The learned potential PET-OMat picked and first relaxed these sites, and r²SCAN in the DFT code relaxed them further wherever its forces asked for that. A site's number names a place in that clean boundary, and is the same for every solute in this metal. Its count can take in other sites that are nearly alike.\n  Σ5(210) tilt, clean 1.42 J/m² at 0 K:\n    -0.97 eV, counted as 7.4 sites/nm² (in place of one Ni, 0.0 Å from site 3, 12 neighbours at 2.60–2.66 Å and the next at 3.48)\n    -0.53 eV, counted as 14.8 sites/nm² (in place of one Ni, 0.2 Å from site 2, 11 neighbours at 2.49–2.72 Å and the next at 3.09)\n  Σ9(221) tilt, clean 1.30 J/m² at 0 K:\n    -0.43 eV, counted as 11.0 sites/nm² (in place of one Ni, 0.1 Å from site 3, with like sites only 2.46 Å apart, 12 neighbours at 2.50–2.86 Å and the next at 3.26)\n    -0.35 eV, counted as 11.0 sites/nm² (in place of one Ni, 0.2 Å from site 2, with like sites only 2.46 Å apart, 11 neighbours at 2.40–2.79 Å and the next at 3.29)\n    -0.23 eV, counted as 11.0 sites/nm² (in place of one Ni, 0.1 Å from site 4, with like sites only 2.46 Å apart, 11 neighbours at 2.49–2.62 Å and the next at 3.36)\n  Σ5(100) twist, clean 1.24 J/m² at 0 K:\n    -0.81 eV, counted as 6.6 sites/nm² (in place of one Ni, 0.0 Å from site 2, 12 neighbours at 2.59–2.63 Å and the next at 3.44)\n    Sites set aside, since the metal stayed rebuilt in the potential once the solute was gone: 1.\nTo the three boundaries together, at 400 K and a quarter of a monolayer, the free energy of segregation is -0.61 eV. It would be -0.62 without the vibrations and thermal expansion, which are the learned potential's, on the structures that it relaxed.", "cells": [{"cell": "clean grain", "dft_version": "0.2.0", "k_mesh": [6, 6, 6], "energy_eV": -631290.782181443, "stress_GPa": [[-0.0694, 0.0, 0.0], [0.0, -0.0694, -0.0], [0.0, -0.0, -0.0694]], "total_site_moment_bohr_magnetons": 86.29, "start_made_by": "the ideal lattice", "start_angstrom": {"symbols": ["Ni", "Ni", "Ni", "Ni", "Ni", "Ni", "Ni", "Ni", "Ni", "Ni", "Ni", "Ni", "Ni", "Ni", "Ni", "Ni", "Ni", "Ni", "Ni", "Ni", "Ni", "Ni", "Ni", "Ni", "Ni", "Ni", "Ni", "Ni", "Ni", "Ni", "Ni", "Ni", "Ni", "Ni", "Ni", "Ni", "Ni", "Ni", "Ni", "Ni", "Ni", "Ni", "Ni", "Ni", "Ni", "Ni", "Ni", "Ni", "Ni", "Ni", "Ni", "Ni", "Ni", "Ni", "Ni", "Ni", "Ni", "Ni", "Ni", "Ni", "Ni", "Ni", "Ni", "Ni", "Ni", "Ni", "Ni", "Ni", "Ni", "Ni", "Ni", "Ni", "Ni", "Ni", "Ni", "Ni", "Ni", "Ni", "Ni", "Ni", "Ni", "Ni", "Ni", "Ni", "Ni", "Ni", "Ni", "Ni", "Ni", "Ni", "Ni", "Ni", "Ni", "Ni", "Ni", "Ni", "Ni", "Ni", "Ni", "Ni", "Ni", "Ni", "Ni", "Ni", "Ni", "Ni", "Ni", "Ni"], "cell": [[10.4352, 0.0, 0.0], [0.0, 10.4352, 0.0], [0.0, 0.0, 10.4352]], "positions": [[0.0, 0.0, 0.0], [0.0, 1.7392, 1.7392], [1.7392, 0.0, 1.7392], [1.7392, 1.7392, 0.0], [0.0, 0.0, 3.4784], [0.0, 1.7392, 5.2176], [1.7392, 0.0, 5.2176], [1.7392, 1.7392, 3.4784], [0.0, 0.0, 6.9568], [0.0, 1.7392, 8.696], [1.7392, 0.0, 8.696], [1.7392, 1.7392, 6.9568], [0.0, 3.4784, 0.0], [0.0, 5.2176, 1.7392], [1.7392, 3.4784, 1.7392], [1.7392, 5.2176, 0.0], [0.0, 3.4784, 3.4784], [0.0, 5.2176, 5.2176], [1.7392, 3.4784, 5.2176], [1.7392, 5.2176, 3.4784], [0.0, 3.4784, 6.9568], [0.0, 5.2176, 8.696], [1.7392, 3.4784, 8.696], [1.7392, 5.2176, 6.9568], [0.0, 6.9568, 0.0], [0.0, 8.696, 1.7392], [1.7392, 6.9568, 1.7392], [1.7392, 8.696, 0.0], [0.0, 6.9568, 3.4784], [0.0, 8.696, 5.2176], [1.7392, 6.9568, 5.2176], [1.7392, 8.696, 3.4784], [0.0, 6.9568, 6.9568], [0.0, 8.696, 8.696], [1.7392, 6.9568, 8.696], [1.7392, 8.696, 6.9568], [3.4784, 0.0, 0.0], [3.4784, 1.7392, 1.7392], [5.2176, 0.0, 1.7392], [5.2176, 1.7392, 0.0], [3.4784, 0.0, 3.4784], [3.4784, 1.7392, 5.2176], [5.2176, 0.0, 5.2176], [5.2176, 1.7392, 3.4784], [3.4784, 0.0, 6.9568], [3.4784, 1.7392, 8.696], [5.2176, 0.0, 8.696], [5.2176, 1.7392, 6.9568], [3.4784, 3.4784, 0.0], [3.4784, 5.2176, 1.7392], [5.2176, 3.4784, 1.7392], [5.2176, 5.2176, 0.0], [3.4784, 3.4784, 3.4784], [3.4784, 5.2176, 5.2176], [5.2176, 3.4784, 5.2176], [5.2176, 5.2176, 3.4784], [3.4784, 3.4784, 6.9568], [3.4784, 5.2176, 8.696], [5.2176, 3.4784, 8.696], [5.2176, 5.2176, 6.9568], [3.4784, 6.9568, 0.0], [3.4784, 8.696, 1.7392], [5.2176, 6.9568, 1.7392], [5.2176, 8.696, 0.0], [3.4784, 6.9568, 3.4784], [3.4784, 8.696, 5.2176], [5.2176, 6.9568, 5.2176], [5.2176, 8.696, 3.4784], [3.4784, 6.9568, 6.9568], [3.4784, 8.696, 8.696], [5.2176, 6.9568, 8.696], [5.2176, 8.696, 6.9568], [6.9568, 0.0, 0.0], [6.9568, 1.7392, 1.7392], [8.696, 0.0, 1.7392], [8.696, 1.7392, 0.0], [6.9568, 0.0, 3.4784], [6.9568, 1.7392, 5.2176], [8.696, 0.0, 5.2176], [8.696, 1.7392, 3.4784], [6.9568, 0.0, 6.9568], [6.9568, 1.7392, 8.696], [8.696, 0.0, 8.696], [8.696, 1.7392, 6.9568], [6.9568, 3.4784, 0.0], [6.9568, 5.2176, 1.7392], [8.696, 3.4784, 1.7392], [8.696, 5.2176, 0.0], [6.9568, 3.4784, 3.4784], [6.9568, 5.2176, 5.2176], [8.696, 3.4784, 5.2176], [8.696, 5.2176, 3.4784], [6.9568, 3.4784, 6.9568], [6.9568, 5.2176, 8.696], [8.696, 3.4784, 8.696], [8.696, 5.2176, 6.9568], [6.9568, 6.9568, 0.0], [6.9568, 8.696, 1.7392], [8.696, 6.9568, 1.7392], [8.696, 8.696, 0.0], [6.9568, 6.9568, 3.4784], [6.9568, 8.696, 5.2176], [8.696, 6.9568, 5.2176], [8.696, 8.696, 3.4784], [6.9568, 6.9568, 6.9568], [6.9568, 8.696, 8.696], [8.696, 6.9568, 8.696], [8.696, 8.696, 6.9568]]}, "relaxed_by_dft_angstrom": {"symbols": ["Ni", "Ni", "Ni", "Ni", "Ni", "Ni", "Ni", "Ni", "Ni", "Ni", "Ni", "Ni", "Ni", "Ni", "Ni", "Ni", "Ni", "Ni", "Ni", "Ni", "Ni", "Ni", "Ni", "Ni", "Ni", "Ni", "Ni", "Ni", "Ni", "Ni", "Ni", "Ni", "Ni", "Ni", "Ni", "Ni", "Ni", "Ni", "Ni", "Ni", "Ni", "Ni", "Ni", "Ni", "Ni", "Ni", "Ni", "Ni", "Ni", "Ni", "Ni", "Ni", "Ni", "Ni", "Ni", "Ni", "Ni", "Ni", "Ni", "Ni", "Ni", "Ni", "Ni", "Ni", "Ni", "Ni", "Ni", "Ni", "Ni", "Ni", "Ni", "Ni", "Ni", "Ni", "Ni", "Ni", "Ni", "Ni", "Ni", "Ni", "Ni", "Ni", "Ni", "Ni", "Ni", "Ni", "Ni", "Ni", "Ni", "Ni", "Ni", "Ni", "Ni", "Ni", "Ni", "Ni", "Ni", "Ni", "Ni", "Ni", "Ni", "Ni", "Ni", "Ni", "Ni", "Ni", "Ni", "Ni"], "cell": [[10.4352, 0.0, 0.0], [0.0, 10.4352, 0.0], [0.0, 0.0, 10.4352]], "positions": [[-0.0, -0.0, -0.0], [-0.0, 1.7392, 1.7392], [1.7392, -0.0, 1.7392], [1.7392, 1.7392, -0.0], [-0.0, -0.0, 3.4784], [-0.0, 1.7392, 5.2176], [1.7392, -0.0, 5.2176], [1.7392, 1.7392, 3.4784], [-0.0, -0.0, 6.9568], [-0.0, 1.7392, 8.696], [1.7392, -0.0, 8.696], [1.7392, 1.7392, 6.9568], [-0.0, 3.4784, -0.0], [-0.0, 5.2176, 1.7392], [1.7392, 3.4784, 1.7392], [1.7392, 5.2176, -0.0], [-0.0, 3.4784, 3.4784], [-0.0, 5.2176, 5.2176], [1.7392, 3.4784, 5.2176], [1.7392, 5.2176, 3.4784], [-0.0, 3.4784, 6.9568], [-0.0, 5.2176, 8.696], [1.7392, 3.4784, 8.696], [1.7392, 5.2176, 6.9568], [-0.0, 6.9568, -0.0], [-0.0, 8.696, 1.7392], [1.7392, 6.9568, 1.7392], [1.7392, 8.696, -0.0], [-0.0, 6.9568, 3.4784], [-0.0, 8.696, 5.2176], [1.7392, 6.9568, 5.2176], [1.7392, 8.696, 3.4784], [-0.0, 6.9568, 6.9568], [-0.0, 8.696, 8.696], [1.7392, 6.9568, 8.696], [1.7392, 8.696, 6.9568], [3.4784, -0.0, -0.0], [3.4784, 1.7392, 1.7392], [5.2176, -0.0, 1.7392], [5.2176, 1.7392, -0.0], [3.4784, -0.0, 3.4784], [3.4784, 1.7392, 5.2176], [5.2176, -0.0, 5.2176], [5.2176, 1.7392, 3.4784], [3.4784, -0.0, 6.9568], [3.4784, 1.7392, 8.696], [5.2176, -0.0, 8.696], [5.2176, 1.7392, 6.9568], [3.4784, 3.4784, -0.0], [3.4784, 5.2176, 1.7392], [5.2176, 3.4784, 1.7392], [5.2176, 5.2176, -0.0], [3.4784, 3.4784, 3.4784], [3.4784, 5.2176, 5.2176], [5.2176, 3.4784, 5.2176], [5.2176, 5.2176, 3.4784], [3.4784, 3.4784, 6.9568], [3.4784, 5.2176, 8.696], [5.2176, 3.4784, 8.696], [5.2176, 5.2176, 6.9568], [3.4784, 6.9568, -0.0], [3.4784, 8.696, 1.7392], [5.2176, 6.9568, 1.7392], [5.2176, 8.696, -0.0], [3.4784, 6.9568, 3.4784], [3.4784, 8.696, 5.2176], [5.2176, 6.9568, 5.2176], [5.2176, 8.696, 3.4784], [3.4784, 6.9568, 6.9568], [3.4784, 8.696, 8.696], [5.2176, 6.9568, 8.696], [5.2176, 8.696, 6.9568], [6.9568, -0.0, -0.0], [6.9568, 1.7392, 1.7392], [8.696, -0.0, 1.7392], [8.696, 1.7392, -0.0], [6.9568, -0.0, 3.4784], [6.9568, 1.7392, 5.2176], [8.696, -0.0, 5.2176], [8.696, 1.7392, 3.4784], [6.9568, -0.0, 6.9568], [6.9568, 1.7392, 8.696], [8.696, -0.0, 8.696], [8.696, 1.7392, 6.9568], [6.9568, 3.4784, -0.0], [6.9568, 5.2176, 1.7392], [8.696, 3.4784, 1.7392], [8.696, 5.2176, -0.0], [6.9568, 3.4784, 3.4784], [6.9568, 5.2176, 5.2176], [8.696, 3.4784, 5.2176], [8.696, 5.2176, 3.4784], [6.9568, 3.4784, 6.9568], [6.9568, 5.2176, 8.696], [8.696, 3.4784, 8.696], [8.696, 5.2176, 6.9568], [6.9568, 6.9568, -0.0], [6.9568, 8.696, 1.7392], [8.696, 6.9568, 1.7392], [8.696, 8.696, -0.0], [6.9568, 6.9568, 3.4784], [6.9568, 8.696, 5.2176], [8.696, 6.9568, 5.2176], [8.696, 8.696, 3.4784], [6.9568, 6.9568, 6.9568], [6.9568, 8.696, 8.696], [8.696, 6.9568, 8.696], [8.696, 8.696, 6.9568]]}}, {"cell": "grain with one Au", "site": "in place of one Ni, 12 neighbours at 2.53 Å and the next at 3.48", "energy_from_the_grain_eV": 0.0, "dft_version": "0.2.0", "k_mesh": [6, 6, 6], "energy_eV": -638608.2094194872, "stress_GPa": [[-1.5508, -0.0, -0.0], [-0.0, -1.5508, -0.0], [-0.0, -0.0, -1.5508]], "total_site_moment_bohr_magnetons": 85.19, "start_made_by": "relaxation in the learned potential PET-OMat", "start_angstrom": {"symbols": ["Au", "Ni", "Ni", "Ni", "Ni", "Ni", "Ni", "Ni", "Ni", "Ni", "Ni", "Ni", "Ni", "Ni", "Ni", "Ni", "Ni", "Ni", "Ni", "Ni", "Ni", "Ni", "Ni", "Ni", "Ni", "Ni", "Ni", "Ni", "Ni", "Ni", "Ni", "Ni", "Ni", "Ni", "Ni", "Ni", "Ni", "Ni", "Ni", "Ni", "Ni", "Ni", "Ni", "Ni", "Ni", "Ni", "Ni", "Ni", "Ni", "Ni", "Ni", "Ni", "Ni", "Ni", "Ni", "Ni", "Ni", "Ni", "Ni", "Ni", "Ni", "Ni", "Ni", "Ni", "Ni", "Ni", "Ni", "Ni", "Ni", "Ni", "Ni", "Ni", "Ni", "Ni", "Ni", "Ni", "Ni", "Ni", "Ni", "Ni", "Ni", "Ni", "Ni", "Ni", "Ni", "Ni", "Ni", "Ni", "Ni", "Ni", "Ni", "Ni", "Ni", "Ni", "Ni", "Ni", "Ni", "Ni", "Ni", "Ni", "Ni", "Ni", "Ni", "Ni", "Ni", "Ni", "Ni", "Ni"], "cell": [[10.4352, 0.0, 0.0], [0.0, 10.4352, 0.0], [0.0, 0.0, 10.4352]], "positions": [[0.001142, 0.002503, 0.005775], [0.001142, 1.794662, 1.797934], [1.7933, 0.002503, 1.797934], [1.7933, 1.794662, 0.005775], [0.001142, 0.002503, 3.487354], [0.001142, 1.743836, 5.223375], [1.742475, 0.002503, 5.223375], [1.748288, 1.74965, 3.496217], [0.001142, 0.002503, 6.959396], [0.001142, 1.794662, 8.648816], [1.7933, 0.002503, 8.648816], [1.748288, 1.74965, 6.950533], [0.001142, 3.484082, 0.005775], [0.001142, 5.220103, 1.747108], [1.748288, 3.492945, 1.752922], [1.742475, 5.220103, 0.005775], [0.001142, 3.495082, 3.498354], [0.001142, 5.220103, 5.223375], [1.744563, 3.485272, 5.223375], [1.744563, 5.220103, 3.488544], [0.001142, 3.495082, 6.948396], [0.001142, 5.220103, 8.699642], [1.748288, 3.492945, 8.693829], [1.744563, 5.220103, 6.958206], [0.001142, 6.956124, 0.005775], [0.001142, 8.645544, 1.797934], [1.748288, 6.947261, 1.752922], [1.7933, 8.645544, 0.005775], [0.001142, 6.945124, 3.498354], [0.001142, 8.69637, 5.223375], [1.744563, 6.954934, 5.223375], [1.748288, 8.690557, 3.496217], [0.001142, 6.945124, 6.948396], [0.001142, 8.645544, 8.648816], [1.748288, 6.947261, 8.693829], [1.748288, 8.690557, 6.950533], [3.482721, 0.002503, 0.005775], [3.491583, 1.74965, 1.752922], [5.218742, 0.002503, 1.747108], [5.218742, 1.743836, 0.005775], [3.49372, 0.002503, 3.498354], [3.483911, 1.745924, 5.223375], [5.218742, 0.002503, 5.223375], [5.218742, 1.745924, 3.488544], [3.49372, 0.002503, 6.948396], [3.491583, 1.74965, 8.693829], [5.218742, 0.002503, 8.699642], [5.218742, 1.745924, 6.958206], [3.49372, 3.495082, 0.005775], [3.483911, 5.220103, 1.749196], [5.218742, 3.485272, 1.749196], [5.218742, 5.220103, 0.005775], [3.483486, 3.484848, 3.48812], [3.482421, 5.220103, 5.223375], [5.218742, 3.483783, 5.223375], [5.218742, 5.220103, 3.487055], [3.483486, 3.484848, 6.95863], [3.483911, 5.220103, 8.697554], [5.218742, 3.485272, 8.697554], [5.218742, 5.220103, 6.959695], [3.49372, 6.945124, 0.005775], [3.491583, 8.690557, 1.752922], [5.218742, 6.954934, 1.749196], [5.218742, 8.69637, 0.005775], [3.483486, 6.955358, 3.48812], [3.483911, 8.694282, 5.223375], [5.218742, 6.956423, 5.223375], [5.218742, 8.694282, 3.488544], [3.483486, 6.955358, 6.95863], [3.491583, 8.690557, 8.693829], [5.218742, 6.954934, 8.697554], [5.218742, 8.694282, 6.958206], [6.954762, 0.002503, 0.005775], [6.9459, 1.74965, 1.752922], [8.644183, 0.002503, 1.797934], [8.644183, 1.794662, 0.005775], [6.943763, 0.002503, 3.498354], [6.953573, 1.745924, 5.223375], [8.695009, 0.002503, 5.223375], [8.689195, 1.74965, 3.496217], [6.943763, 0.002503, 6.948396], [6.9459, 1.74965, 8.693829], [8.644183, 0.002503, 8.648816], [8.689195, 1.74965, 6.950533], [6.943763, 3.495082, 0.005775], [6.953573, 5.220103, 1.749196], [8.689195, 3.492945, 1.752922], [8.695009, 5.220103, 0.005775], [6.953997, 3.484848, 3.48812], [6.955062, 5.220103, 5.223375], [8.69292, 3.485272, 5.223375], [8.69292, 5.220103, 3.488544], [6.953997, 3.484848, 6.95863], [6.953573, 5.220103, 8.697554], [8.689195, 3.492945, 8.693829], [8.69292, 5.220103, 6.958206], [6.943763, 6.945124, 0.005775], [6.9459, 8.690557, 1.752922], [8.689195, 6.947261, 1.752922], [8.644183, 8.645544, 0.005775], [6.953997, 6.955358, 3.48812], [6.953573, 8.694282, 5.223375], [8.69292, 6.954934, 5.223375], [8.689195, 8.690557, 3.496217], [6.953997, 6.955358, 6.95863], [6.9459, 8.690557, 8.693829], [8.689195, 6.947261, 8.693829], [8.689195, 8.690557, 6.950533]]}, "relaxed_by_dft_angstrom": {"symbols": ["Au", "Ni", "Ni", "Ni", "Ni", "Ni", "Ni", "Ni", "Ni", "Ni", "Ni", "Ni", "Ni", "Ni", "Ni", "Ni", "Ni", "Ni", "Ni", "Ni", "Ni", "Ni", "Ni", "Ni", "Ni", "Ni", "Ni", "Ni", "Ni", "Ni", "Ni", "Ni", "Ni", "Ni", "Ni", "Ni", "Ni", "Ni", "Ni", "Ni", "Ni", "Ni", "Ni", "Ni", "Ni", "Ni", "Ni", "Ni", "Ni", "Ni", "Ni", "Ni", "Ni", "Ni", "Ni", "Ni", "Ni", "Ni", "Ni", "Ni", "Ni", "Ni", "Ni", "Ni", "Ni", "Ni", "Ni", "Ni", "Ni", "Ni", "Ni", "Ni", "Ni", "Ni", "Ni", "Ni", "Ni", "Ni", "Ni", "Ni", "Ni", "Ni", "Ni", "Ni", "Ni", "Ni", "Ni", "Ni", "Ni", "Ni", "Ni", "Ni", "Ni", "Ni", "Ni", "Ni", "Ni", "Ni", "Ni", "Ni", "Ni", "Ni", "Ni", "Ni", "Ni", "Ni", "Ni", "Ni"], "cell": [[10.4352, 0.0, 0.0], [0.0, 10.4352, 0.0], [0.0, 0.0, 10.4352]], "positions": [[0.001142, 0.002503, 0.005775], [0.001142, 1.794662, 1.797934], [1.793301, 0.002503, 1.797934], [1.793301, 1.794662, 0.005775], [0.001142, 0.002503, 3.487354], [0.001142, 1.743836, 5.223375], [1.742475, 0.002503, 5.223375], [1.748288, 1.74965, 3.496217], [0.001142, 0.002503, 6.959396], [0.001142, 1.794662, 8.648816], [1.793301, 0.002503, 8.648816], [1.748288, 1.74965, 6.950533], [0.001142, 3.484082, 0.005775], [0.001142, 5.220103, 1.747108], [1.748288, 3.492945, 1.752922], [1.742475, 5.220103, 0.005775], [0.001142, 3.495082, 3.498354], [0.001142, 5.220103, 5.223375], [1.744563, 3.485272, 5.223375], [1.744563, 5.220103, 3.488544], [0.001142, 3.495082, 6.948396], [0.001142, 5.220103, 8.699642], [1.748288, 3.492945, 8.693829], [1.744563, 5.220103, 6.958206], [0.001142, 6.956124, 0.005775], [0.001142, 8.645544, 1.797934], [1.748288, 6.947261, 1.752922], [1.793301, 8.645544, 0.005775], [0.001142, 6.945124, 3.498354], [0.001142, 8.69637, 5.223375], [1.744563, 6.954934, 5.223375], [1.748288, 8.690557, 3.496217], [0.001142, 6.945124, 6.948396], [0.001142, 8.645544, 8.648816], [1.748288, 6.947261, 8.693829], [1.748288, 8.690557, 6.950533], [3.482721, 0.002503, 0.005775], [3.491584, 1.74965, 1.752922], [5.218742, 0.002503, 1.747108], [5.218742, 1.743836, 0.005775], [3.493721, 0.002503, 3.498354], [3.483911, 1.745924, 5.223375], [5.218742, 0.002503, 5.223375], [5.218742, 1.745924, 3.488544], [3.493721, 0.002503, 6.948396], [3.491584, 1.74965, 8.693829], [5.218742, 0.002503, 8.699642], [5.218742, 1.745924, 6.958206], [3.493721, 3.495082, 0.005775], [3.483911, 5.220103, 1.749196], [5.218742, 3.485272, 1.749196], [5.218742, 5.220103, 0.005775], [3.483487, 3.484848, 3.48812], [3.482422, 5.220103, 5.223375], [5.218742, 3.483783, 5.223375], [5.218742, 5.220103, 3.487055], [3.483487, 3.484848, 6.95863], [3.483911, 5.220103, 8.697554], [5.218742, 3.485272, 8.697554], [5.218742, 5.220103, 6.959695], [3.493721, 6.945124, 0.005775], [3.491584, 8.690557, 1.752922], [5.218742, 6.954934, 1.749196], [5.218742, 8.69637, 0.005775], [3.483487, 6.955358, 3.48812], [3.483911, 8.694282, 5.223375], [5.218742, 6.956423, 5.223375], [5.218742, 8.694282, 3.488544], [3.483487, 6.955358, 6.95863], [3.491584, 8.690557, 8.693829], [5.218742, 6.954934, 8.697554], [5.218742, 8.694282, 6.958206], [6.954763, 0.002503, 0.005775], [6.9459, 1.74965, 1.752922], [8.644183, 0.002503, 1.797934], [8.644183, 1.794662, 0.005775], [6.943763, 0.002503, 3.498354], [6.953573, 1.745924, 5.223375], [8.695009, 0.002503, 5.223375], [8.689195, 1.74965, 3.496217], [6.943763, 0.002503, 6.948396], [6.9459, 1.74965, 8.693829], [8.644183, 0.002503, 8.648816], [8.689195, 1.74965, 6.950533], [6.943763, 3.495082, 0.005775], [6.953573, 5.220103, 1.749196], [8.689195, 3.492945, 1.752922], [8.695009, 5.220103, 0.005775], [6.953997, 3.484848, 3.48812], [6.955062, 5.220103, 5.223375], [8.692921, 3.485272, 5.223375], [8.692921, 5.220103, 3.488544], [6.953997, 3.484848, 6.95863], [6.953573, 5.220103, 8.697554], [8.689195, 3.492945, 8.693829], [8.692921, 5.220103, 6.958206], [6.943763, 6.945124, 0.005775], [6.9459, 8.690557, 1.752922], [8.689195, 6.947261, 1.752922], [8.644183, 8.645544, 0.005775], [6.953997, 6.955358, 3.48812], [6.953573, 8.694282, 5.223375], [8.692921, 6.954934, 5.223375], [8.689195, 8.690557, 3.496217], [6.953997, 6.955358, 6.95863], [6.9459, 8.690557, 8.693829], [8.689195, 6.947261, 8.693829], [8.689195, 8.690557, 6.950533]]}}, {"cell": "clean Σ5(210) tilt boundary", "dft_version": "0.2.0", "k_mesh": [5, 4, 2], "energy_eV": -514375.4687607335, "stress_GPa": [[2.1371, 0.0001, -0.1348], [0.0001, 3.2277, -0.0637], [-0.1348, -0.0637, -0.5934]], "total_site_moment_bohr_magnetons": 72.12, "start_made_by": "relaxation in the learned potential PET-OMat", "start_angstrom": {"symbols": ["Ni", "Ni", "Ni", "Ni", "Ni", "Ni", "Ni", "Ni", "Ni", "Ni", "Ni", "Ni", "Ni", "Ni", "Ni", "Ni", "Ni", "Ni", "Ni", "Ni", "Ni", "Ni", "Ni", "Ni", "Ni", "Ni", "Ni", "Ni", "Ni", "Ni", "Ni", "Ni", "Ni", "Ni", "Ni", "Ni", "Ni", "Ni", "Ni", "Ni", "Ni", "Ni", "Ni", "Ni", "Ni", "Ni", "Ni", "Ni", "Ni", "Ni", "Ni", "Ni", "Ni", "Ni", "Ni", "Ni", "Ni", "Ni", "Ni", "Ni", "Ni", "Ni", "Ni", "Ni", "Ni", "Ni", "Ni", "Ni", "Ni", "Ni", "Ni", "Ni", "Ni", "Ni", "Ni", "Ni", "Ni", "Ni", "Ni", "Ni", "Ni", "Ni", "Ni", "Ni", "Ni", "Ni", "Ni", "Ni"], "cell": [[6.9568, 0.0, 0.0], [0.0, 7.777939, -0.0], [-0.028987, 1.490772, 17.769768]], "positions": [[1.725689, 1.976491, 14.00694], [3.465594, 3.524766, 14.529342], [1.725414, 5.067471, 15.390601], [1.724205, 2.766764, 16.230009], [3.46329, 4.294978, 16.908952], [6.940482, 1.99427, 17.748361], [1.750888, 2.046204, 0.839851], [3.490792, 3.594479, 1.362253], [3.485547, 1.214253, 2.464736], [1.741833, 2.018969, 4.109696], [1.741341, 7.460923, 3.548519], [6.948535, 8.245686, 12.904457], [1.735941, 1.999016, 11.820674], [3.474649, 3.552001, 11.259497], [3.475516, 1.204352, 10.425096], [1.737266, 2.798121, 9.601908], [1.737673, 8.230225, 8.861344], [3.477462, 2.002513, 8.084547], [1.73902, 3.568457, 7.284646], [1.739609, 1.229714, 6.507849], [3.479215, 2.772849, 5.767285], [3.480165, 0.477648, 4.944097], [3.464889, 5.86546, 14.00694], [5.204794, 7.413736, 14.529342], [3.464614, 8.956441, 15.390601], [3.463405, 6.655733, 16.230009], [5.20249, 8.183947, 16.908952], [1.722882, 5.88324, 17.748361], [3.490088, 5.935173, 0.839851], [5.229992, 7.483448, 1.362253], [5.224747, 5.103223, 2.464736], [3.481033, 5.907939, 4.109696], [3.480541, 3.571954, 3.548519], [1.730935, 4.356716, 12.904457], [3.475141, 5.887986, 11.820674], [5.213849, 7.44097, 11.259497], [5.214716, 5.093322, 10.425096], [3.476466, 6.68709, 9.601908], [3.476873, 4.341256, 8.861344], [5.216662, 5.891482, 8.084547], [3.47822, 7.457426, 7.284646], [3.478809, 5.118683, 6.507849], [5.218415, 6.661819, 5.767285], [5.219365, 4.366617, 4.944097], [5.204089, 1.976491, 14.00694], [6.943994, 3.524766, 14.529342], [5.203814, 5.067471, 15.390601], [5.202605, 2.766764, 16.230009], [6.94169, 4.294978, 16.908952], [3.462082, 1.99427, 17.748361], [5.229288, 2.046204, 0.839851], [6.969192, 3.594479, 1.362253], [6.963947, 1.214253, 2.464736], [5.220233, 2.018969, 4.109696], [5.219741, 7.460923, 3.548519], [3.470135, 8.245686, 12.904457], [5.214341, 1.999016, 11.820674], [6.953049, 3.552001, 11.259497], [6.953916, 1.204352, 10.425096], [5.215666, 2.798121, 9.601908], [5.216073, 8.230225, 8.861344], [6.955862, 2.002513, 8.084547], [5.21742, 3.568457, 7.284646], [5.218009, 1.229714, 6.507849], [6.957615, 2.772849, 5.767285], [6.958565, 0.477648, 4.944097], [6.943289, 5.86546, 14.00694], [1.726394, 7.413736, 14.529342], [6.943014, 8.956441, 15.390601], [6.941805, 6.655733, 16.230009], [1.72409, 8.183947, 16.908952], [5.201282, 5.88324, 17.748361], [6.968488, 5.935173, 0.839851], [1.751592, 7.483448, 1.362253], [1.746347, 5.103223, 2.464736], [6.959433, 5.907939, 4.109696], [6.958941, 3.571954, 3.548519], [5.209335, 4.356716, 12.904457], [6.953541, 5.887986, 11.820674], [1.735449, 7.44097, 11.259497], [1.736316, 5.093322, 10.425096], [6.954866, 6.68709, 9.601908], [6.955273, 4.341256, 8.861344], [1.738262, 5.891482, 8.084547], [6.95662, 7.457426, 7.284646], [6.957209, 5.118683, 6.507849], [1.740015, 6.661819, 5.767285], [1.740965, 4.366617, 4.944097]]}, "relaxed_by_dft_angstrom": {"symbols": ["Ni", "Ni", "Ni", "Ni", "Ni", "Ni", "Ni", "Ni", "Ni", "Ni", "Ni", "Ni", "Ni", "Ni", "Ni", "Ni", "Ni", "Ni", "Ni", "Ni", "Ni", "Ni", "Ni", "Ni", "Ni", "Ni", "Ni", "Ni", "Ni", "Ni", "Ni", "Ni", "Ni", "Ni", "Ni", "Ni", "Ni", "Ni", "Ni", "Ni", "Ni", "Ni", "Ni", "Ni", "Ni", "Ni", "Ni", "Ni", "Ni", "Ni", "Ni", "Ni", "Ni", "Ni", "Ni", "Ni", "Ni", "Ni", "Ni", "Ni", "Ni", "Ni", "Ni", "Ni", "Ni", "Ni", "Ni", "Ni", "Ni", "Ni", "Ni", "Ni", "Ni", "Ni", "Ni", "Ni", "Ni", "Ni", "Ni", "Ni", "Ni", "Ni", "Ni", "Ni", "Ni", "Ni", "Ni", "Ni"], "cell": [[6.9568, 0.0, 0.0], [0.0, 7.777939, 0.0], [-0.028987, 1.490772, 17.769768]], "positions": [[1.725985, 1.972552, 14.000252], [3.465675, 3.532944, 14.53777], [1.725301, 5.07047, 15.395501], [1.724402, 2.764962, 16.223142], [3.463093, 4.296779, 16.915819], [6.940594, 1.991271, 17.74346], [1.750807, 2.038026, 0.831423], [3.490496, 3.598417, 1.368941], [3.485881, 1.221099, 2.466996], [1.742325, 2.009432, 4.12137], [1.741879, 7.462393, 3.549347], [6.948201, 8.238841, 12.902197], [1.735403, 1.997546, 11.819846], [3.474157, 3.561537, 11.247823], [3.475233, 1.210341, 10.416541], [1.736974, 2.797215, 9.600503], [1.737571, 8.229402, 8.856808], [3.477402, 2.004237, 8.085435], [1.739079, 3.566733, 7.283758], [1.739711, 1.230537, 6.512385], [3.479508, 2.773755, 5.76869], [3.480449, 0.471659, 4.952652], [3.465185, 5.861522, 14.000252], [5.204875, 7.421913, 14.53777], [3.464501, 8.95944, 15.395501], [3.463602, 6.653932, 16.223142], [5.202293, 8.185749, 16.915819], [1.722994, 5.880241, 17.74346], [3.490007, 5.926995, 0.831423], [5.229696, 7.487387, 1.368941], [5.225081, 5.110068, 2.466996], [3.481525, 5.898402, 4.12137], [3.481079, 3.573424, 3.549347], [1.730601, 4.349871, 12.902197], [3.474603, 5.886515, 11.819846], [5.213357, 7.450507, 11.247823], [5.214433, 5.09931, 10.416541], [3.476174, 6.686184, 9.600503], [3.476771, 4.340433, 8.856808], [5.216602, 5.893207, 8.085435], [3.478279, 7.455702, 7.283758], [3.478911, 5.119506, 6.512385], [5.218708, 6.662724, 5.76869], [5.219649, 4.360629, 4.952652], [5.204385, 1.972552, 14.000252], [6.944075, 3.532944, 14.53777], [5.203701, 5.07047, 15.395501], [5.202802, 2.764962, 16.223142], [6.941493, 4.296779, 16.915819], [3.462194, 1.991271, 17.74346], [5.229207, 2.038026, 0.831423], [6.968896, 3.598417, 1.368941], [6.964281, 1.221099, 2.466996], [5.220725, 2.009432, 4.12137], [5.220279, 7.462393, 3.549347], [3.469801, 8.238841, 12.902197], [5.213803, 1.997546, 11.819846], [6.952557, 3.561537, 11.247823], [6.953633, 1.210341, 10.416541], [5.215374, 2.797215, 9.600503], [5.215971, 8.229402, 8.856808], [6.955802, 2.004237, 8.085435], [5.217479, 3.566733, 7.283758], [5.218111, 1.230537, 6.512385], [6.957908, 2.773755, 5.76869], [6.958849, 0.471659, 4.952652], [6.943585, 5.861522, 14.000252], [1.726475, 7.421913, 14.53777], [6.942901, 8.95944, 15.395501], [6.942002, 6.653932, 16.223142], [1.723893, 8.185749, 16.915819], [5.201394, 5.880241, 17.74346], [6.968407, 5.926995, 0.831423], [1.751296, 7.487387, 1.368941], [1.746681, 5.110068, 2.466996], [6.959925, 5.898402, 4.12137], [6.959479, 3.573424, 3.549347], [5.209001, 4.349871, 12.902197], [6.953003, 5.886515, 11.819846], [1.734957, 7.450507, 11.247823], [1.736033, 5.09931, 10.416541], [6.954574, 6.686184, 9.600503], [6.955171, 4.340433, 8.856808], [1.738202, 5.893207, 8.085435], [6.956679, 7.455702, 7.283758], [6.957311, 5.119506, 6.512385], [1.740308, 6.662724, 5.76869], [1.741249, 4.360629, 4.952652]]}}, {"cell": "Σ5(210) tilt boundary with one Au", "site": "in place of one Ni, 0.0 Å from site 3, 12 neighbours at 2.60–2.66 Å and the next at 3.48", "energy_from_the_grain_eV": -0.97, "dft_version": "0.2.0", "k_mesh": [5, 4, 2], "energy_eV": -521693.874560388, "stress_GPa": [[0.9073, -0.0001, -0.1426], [-0.0001, 2.008, -0.0736], [-0.1426, -0.0736, -2.1624]], "total_site_moment_bohr_magnetons": 70.98, "start_made_by": "relaxation in the learned potential PET-OMat", "start_angstrom": {"symbols": ["Ni", "Ni", "Ni", "Ni", "Ni", "Ni", "Ni", "Ni", "Ni", "Ni", "Ni", "Ni", "Ni", "Ni", "Ni", "Ni", "Ni", "Ni", "Ni", "Ni", "Ni", "Ni", "Ni", "Ni", "Ni", "Ni", "Ni", "Ni", "Ni", "Ni", "Ni", "Ni", "Ni", "Ni", "Ni", "Ni", "Ni", "Ni", "Ni", "Ni", "Ni", "Ni", "Ni", "Ni", "Ni", "Ni", "Ni", "Ni", "Ni", "Ni", "Ni", "Ni", "Ni", "Ni", "Ni", "Au", "Ni", "Ni", "Ni", "Ni", "Ni", "Ni", "Ni", "Ni", "Ni", "Ni", "Ni", "Ni", "Ni", "Ni", "Ni", "Ni", "Ni", "Ni", "Ni", "Ni", "Ni", "Ni", "Ni", "Ni", "Ni", "Ni", "Ni", "Ni", "Ni", "Ni", "Ni", "Ni"], "cell": [[6.9568, 0.0, 0.0], [0.0, 7.777939, 0.0], [-0.028987, 1.490772, 17.769768]], "positions": [[1.673953, 2.00448, 14.023142], [3.466277, 3.522318, 14.558268], [1.723864, 5.070117, 15.418688], [1.723357, 2.775894, 16.257335], [3.464098, 4.307336, 16.933475], [6.941447, 2.00768, 17.778004], [1.750179, 2.055802, 0.861032], [3.49071, 3.612222, 1.379641], [3.485321, 1.22858, 2.482741], [1.741655, 2.013841, 4.119219], [1.74118, 7.463263, 3.562699], [6.948345, 8.218738, 12.910155], [1.678537, 2.018044, 11.809583], [3.473987, 3.536953, 11.241799], [3.475357, 1.231434, 10.365899], [1.735077, 2.792644, 9.580706], [1.738227, 8.227477, 8.827317], [3.477066, 2.005609, 8.063047], [1.739595, 3.566197, 7.272224], [1.739321, 1.230927, 6.499331], [3.479021, 2.774804, 5.761828], [3.479657, 0.47362, 4.953851], [3.465423, 5.825887, 14.021059], [5.242163, 7.417456, 14.632595], [3.465018, 8.99626, 15.460653], [3.464587, 6.663336, 16.243294], [5.201722, 8.197665, 16.958483], [1.726002, 5.891265, 17.762312], [3.490703, 5.940823, 0.855665], [5.228855, 7.505801, 1.392173], [5.223347, 5.115346, 2.478211], [3.48103, 5.901295, 4.123985], [3.479922, 3.577746, 3.553399], [1.71989, 4.340621, 12.90878], [3.473844, 5.832908, 11.807873], [5.248173, 7.435042, 11.17022], [5.215804, 5.085344, 10.404413], [3.475748, 6.680308, 9.592042], [3.476318, 4.334877, 8.849301], [5.213518, 5.88723, 8.077782], [3.477746, 7.451578, 7.275446], [3.478458, 5.117056, 6.506855], [5.217636, 6.660247, 5.770019], [5.219018, 4.363186, 4.950663], [5.258016, 2.0054, 14.023641], [6.944914, 3.560177, 14.583286], [5.2065, 5.069859, 15.418306], [5.205757, 2.775845, 16.25773], [6.942231, 4.305972, 16.94648], [3.46306, 2.012897, 17.779507], [5.230823, 2.055802, 0.861684], [6.969545, 3.618366, 1.382253], [6.964782, 1.227039, 2.482953], [5.220192, 2.013905, 4.118626], [5.218643, 7.463741, 3.562839], [3.469775, 8.231025, 12.909028], [5.268795, 2.017631, 11.810044], [6.952167, 3.576389, 11.214909], [6.953263, 1.209114, 10.375805], [5.216387, 2.792814, 9.580905], [5.214583, 8.227339, 8.827444], [6.955332, 2.003299, 8.064891], [5.215941, 3.56627, 7.27234], [5.217511, 1.23085, 6.499128], [6.957356, 2.774983, 5.763136], [6.95833, 0.473674, 4.953043], [6.944026, 5.865695, 14.008653], [1.690324, 7.417429, 14.631715], [6.943578, 8.973348, 15.450058], [6.942877, 6.654658, 16.258187], [1.726033, 8.197548, 16.958223], [5.200093, 5.890909, 17.762385], [6.968743, 5.943204, 0.860212], [1.753093, 7.505658, 1.39181], [1.748246, 5.115948, 2.478575], [6.959165, 5.901629, 4.121716], [6.958434, 3.577068, 3.554676], [5.219844, 4.339957, 12.908706], [6.952417, 5.879024, 11.820501], [1.699494, 7.434421, 11.169115], [1.734073, 5.08485, 10.404531], [6.953962, 6.670283, 9.577152], [6.954846, 4.33483, 8.836474], [1.740133, 5.887145, 8.077751], [6.956112, 7.452666, 7.272569], [6.956717, 5.118739, 6.504957], [1.740288, 6.66027, 5.770048], [1.740665, 4.363427, 4.950668]]}, "relaxed_by_dft_angstrom": {"symbols": ["Ni", "Ni", "Ni", "Ni", "Ni", "Ni", "Ni", "Ni", "Ni", "Ni", "Ni", "Ni", "Ni", "Ni", "Ni", "Ni", "Ni", "Ni", "Ni", "Ni", "Ni", "Ni", "Ni", "Ni", "Ni", "Ni", "Ni", "Ni", "Ni", "Ni", "Ni", "Ni", "Ni", "Ni", "Ni", "Ni", "Ni", "Ni", "Ni", "Ni", "Ni", "Ni", "Ni", "Ni", "Ni", "Ni", "Ni", "Ni", "Ni", "Ni", "Ni", "Ni", "Ni", "Ni", "Ni", "Au", "Ni", "Ni", "Ni", "Ni", "Ni", "Ni", "Ni", "Ni", "Ni", "Ni", "Ni", "Ni", "Ni", "Ni", "Ni", "Ni", "Ni", "Ni", "Ni", "Ni", "Ni", "Ni", "Ni", "Ni", "Ni", "Ni", "Ni", "Ni", "Ni", "Ni", "Ni", "Ni"], "cell": [[6.9568, 0.0, 0.0], [0.0, 7.777939, 0.0], [-0.028987, 1.490772, 17.769768]], "positions": [[1.67944, 2.005784, 14.023294], [3.465958, 3.529564, 14.563115], [1.722078, 5.071109, 15.419614], [1.723444, 2.776414, 16.257783], [3.463481, 4.308762, 16.934145], [6.940914, 2.007244, 17.777481], [1.751047, 2.053375, 0.860977], [3.490926, 3.608351, 1.381936], [3.486004, 1.226636, 2.481061], [1.742319, 2.016531, 4.117899], [1.741394, 7.465852, 3.561862], [6.948231, 8.223699, 12.90972], [1.686421, 2.018576, 11.810427], [3.473944, 3.544252, 11.235083], [3.474963, 1.228114, 10.369825], [1.734963, 2.793904, 9.581149], [1.73862, 8.228256, 8.829157], [3.477047, 2.005715, 8.0668], [1.739931, 3.56729, 7.27264], [1.739613, 1.231646, 6.499227], [3.479204, 2.775348, 5.763054], [3.480148, 0.476103, 4.952439], [3.465663, 5.823951, 14.023733], [5.247514, 7.414444, 14.634154], [3.464732, 8.992869, 15.45636], [3.464001, 6.663135, 16.247433], [5.201347, 8.197179, 16.955747], [1.724589, 5.890719, 17.764803], [3.490271, 5.938352, 0.857956], [5.228943, 7.501924, 1.391034], [5.223989, 5.114125, 2.478498], [3.481287, 5.904387, 4.121333], [3.480853, 3.579739, 3.555147], [1.723926, 4.33958, 12.908799], [3.474088, 5.828777, 11.806633], [5.253086, 7.431925, 11.168633], [5.218398, 5.085803, 10.403699], [3.475733, 6.679756, 9.590265], [3.47638, 4.337451, 8.847713], [5.214552, 5.888669, 8.076483], [3.477875, 7.452454, 7.275212], [3.478519, 5.117737, 6.504197], [5.217501, 6.662055, 5.768642], [5.219581, 4.365463, 4.950339], [5.252572, 2.006523, 14.023644], [6.944584, 3.55158, 14.57683], [5.20781, 5.070915, 15.419586], [5.204425, 2.776398, 16.257974], [6.941921, 4.306521, 16.944408], [3.462476, 2.009976, 17.776339], [5.229479, 2.05339, 0.8609], [6.969169, 3.612609, 1.382936], [6.964297, 1.226433, 2.481496], [5.220397, 2.016509, 4.118014], [5.22015, 7.465789, 3.561872], [3.469896, 8.21934, 12.909171], [5.261155, 2.017823, 11.810759], [6.952104, 3.566597, 11.223524], [6.953114, 1.212654, 10.379452], [5.216632, 2.793877, 9.581337], [5.214133, 8.228204, 8.829208], [6.955444, 2.004042, 8.065878], [5.215908, 3.567245, 7.272689], [5.217563, 1.231626, 6.499282], [6.957587, 2.775853, 5.763613], [6.95855, 0.47613, 4.952462], [6.944025, 5.864444, 14.009239], [1.684626, 7.414578, 14.633367], [6.94345, 8.976655, 15.4474], [6.942545, 6.658022, 16.256571], [1.725605, 8.197116, 16.95572], [5.200555, 5.890827, 17.764687], [6.968691, 5.940731, 0.861434], [1.752667, 7.501902, 1.391031], [1.747904, 5.114051, 2.478471], [6.959739, 5.904323, 4.120013], [6.959205, 3.579021, 3.555793], [5.215745, 4.339555, 12.908738], [6.95259, 5.877423, 11.821366], [1.694555, 7.431808, 11.167829], [1.731154, 5.085602, 10.403696], [6.953997, 6.674741, 9.580119], [6.954718, 4.336707, 8.837472], [1.739384, 5.888693, 8.076548], [6.95629, 7.45406, 7.272607], [6.956971, 5.119556, 6.50396], [1.740792, 6.662055, 5.768625], [1.740728, 4.365428, 4.950305]]}}, {"cell": "Σ5(210) tilt boundary with one Au", "site": "in place of one Ni, 0.2 Å from site 2, 11 neighbours at 2.49–2.72 Å and the next at 3.09", "energy_from_the_grain_eV": -0.532, "dft_version": "0.2.0", "k_mesh": [5, 4, 2], "energy_eV": -521693.4536163296, "stress_GPa": [[0.7069, 0.0023, -0.1364], [0.0023, 1.5948, 0.2734], [-0.1364, 0.2734, -1.5626]], "total_site_moment_bohr_magnetons": 70.91, "start_made_by": "relaxation in the learned potential PET-OMat", "start_angstrom": {"symbols": ["Ni", "Au", "Ni", "Ni", "Ni", "Ni", "Ni", "Ni", "Ni", "Ni", "Ni", "Ni", "Ni", "Ni", "Ni", "Ni", "Ni", "Ni", "Ni", "Ni", "Ni", "Ni", "Ni", "Ni", "Ni", "Ni", "Ni", "Ni", "Ni", "Ni", "Ni", "Ni", "Ni", "Ni", "Ni", "Ni", "Ni", "Ni", "Ni", "Ni", "Ni", "Ni", "Ni", "Ni", "Ni", "Ni", "Ni", "Ni", "Ni", "Ni", "Ni", "Ni", "Ni", "Ni", "Ni", "Ni", "Ni", "Ni", "Ni", "Ni", "Ni", "Ni", "Ni", "Ni", "Ni", "Ni", "Ni", "Ni", "Ni", "Ni", "Ni", "Ni", "Ni", "Ni", "Ni", "Ni", "Ni", "Ni", "Ni", "Ni", "Ni", "Ni", "Ni", "Ni", "Ni", "Ni", "Ni", "Ni"], "cell": [[6.9568, 0.0, 0.0], [0.0, 7.777939, 0.0], [-0.028987, 1.490772, 17.769768]], "positions": [[1.600056, 1.812823, 14.01385], [3.467683, 3.438167, 14.302215], [1.719518, 5.03608, 15.421705], [1.712856, 2.691154, 16.235039], [3.463658, 4.229887, 16.932657], [6.941056, 1.935365, 17.783434], [1.752589, 1.980314, 0.834306], [3.490758, 3.528503, 1.391135], [3.485371, 1.208268, 2.480146], [1.743287, 2.043701, 4.122335], [1.740388, 7.498642, 3.567435], [6.947751, 8.16564, 12.891348], [1.733778, 2.070412, 11.844924], [3.474403, 3.621843, 11.244266], [3.475284, 1.271233, 10.42828], [1.741044, 2.843409, 9.602999], [1.738575, 8.280437, 8.858928], [3.477222, 2.048944, 8.08887], [1.740071, 3.609437, 7.286219], [1.739015, 1.272883, 6.516208], [3.479343, 2.811159, 5.775286], [3.480136, 0.508818, 4.961562], [3.463849, 5.932949, 13.993129], [5.230777, 7.349491, 14.585737], [3.464648, 8.851676, 15.403105], [3.463813, 6.58, 16.262758], [5.190091, 8.115594, 16.956584], [1.725379, 5.816826, 17.775575], [3.48999, 5.86779, 0.866941], [5.22481, 7.435151, 1.394275], [5.227686, 5.095017, 2.486901], [3.48124, 5.933295, 4.119052], [3.480593, 3.610513, 3.56539], [1.631414, 4.455884, 12.826031], [3.474786, 5.934771, 11.811104], [5.200671, 7.509179, 11.237137], [5.213758, 5.158233, 10.393364], [3.475775, 6.741253, 9.593442], [3.476571, 4.389149, 8.851958], [5.215877, 5.942471, 8.079157], [3.477911, 7.501321, 7.284835], [3.478646, 5.161734, 6.512398], [5.218473, 6.701654, 5.772932], [5.2194, 4.397012, 4.961663], [5.331258, 1.810107, 14.014006], [6.943472, 3.495005, 14.547899], [5.209894, 5.037173, 15.421194], [5.215066, 2.690837, 16.234717], [6.941523, 4.231716, 16.932837], [3.462601, 1.930069, 17.752317], [5.227622, 1.980195, 0.833872], [6.96899, 3.536481, 1.390158], [6.963822, 1.212114, 2.483257], [5.219078, 2.043638, 4.122571], [5.220518, 7.498693, 3.567484], [3.469865, 8.25336, 12.918668], [5.215508, 2.070116, 11.844739], [6.95271, 3.610347, 11.193295], [6.953873, 1.258388, 10.42796], [5.210904, 2.843311, 9.602834], [5.214697, 8.280236, 8.858794], [6.955579, 2.04976, 8.093009], [5.216014, 3.609678, 7.286316], [5.218276, 1.27265, 6.516384], [6.957379, 2.811249, 5.777596], [6.95859, 0.510227, 4.961112], [6.944516, 5.822061, 14.01291], [1.700052, 7.351069, 14.586589], [6.943223, 8.874107, 15.494683], [6.942476, 6.579611, 16.263702], [1.73668, 8.115649, 16.95686], [5.199781, 5.816915, 17.775443], [6.968374, 5.873131, 0.856034], [1.756421, 7.435058, 1.394313], [1.743071, 5.09476, 2.487093], [6.959533, 5.932267, 4.12099], [6.958907, 3.606277, 3.56726], [5.308935, 4.454488, 12.824597], [6.952089, 5.957179, 11.800097], [1.747128, 7.509054, 11.237913], [1.736919, 5.158174, 10.394109], [6.954489, 6.741976, 9.590459], [6.955185, 4.390038, 8.842055], [1.738523, 5.942288, 8.079208], [6.956559, 7.502228, 7.284255], [6.957143, 5.162062, 6.511132], [1.739929, 6.701624, 5.772874], [1.741061, 4.396917, 4.961639]]}, "relaxed_by_dft_angstrom": {"symbols": ["Ni", "Au", "Ni", "Ni", "Ni", "Ni", "Ni", "Ni", "Ni", "Ni", "Ni", "Ni", "Ni", "Ni", "Ni", "Ni", "Ni", "Ni", "Ni", "Ni", "Ni", "Ni", "Ni", "Ni", "Ni", "Ni", "Ni", "Ni", "Ni", "Ni", "Ni", "Ni", "Ni", "Ni", "Ni", "Ni", "Ni", "Ni", "Ni", "Ni", "Ni", "Ni", "Ni", "Ni", "Ni", "Ni", "Ni", "Ni", "Ni", "Ni", "Ni", "Ni", "Ni", "Ni", "Ni", "Ni", "Ni", "Ni", "Ni", "Ni", "Ni", "Ni", "Ni", "Ni", "Ni", "Ni", "Ni", "Ni", "Ni", "Ni", "Ni", "Ni", "Ni", "Ni", "Ni", "Ni", "Ni", "Ni", "Ni", "Ni", "Ni", "Ni", "Ni", "Ni", "Ni", "Ni", "Ni", "Ni"], "cell": [[6.9568, 0.0, 0.0], [0.0, 7.777939, 0.0], [-0.028987, 1.490772, 17.769768]], "positions": [[1.610436, 1.82322, 14.011596], [3.466556, 3.449341, 14.32856], [1.713463, 5.043619, 15.424372], [1.707669, 2.692173, 16.242948], [3.463092, 4.233096, 16.935903], [6.940572, 1.939324, 17.780058], [1.751901, 1.986933, 0.83929], [3.490662, 3.535403, 1.38896], [3.485614, 1.209153, 2.479395], [1.742661, 2.04095, 4.121871], [1.741633, 7.496054, 3.566447], [6.947229, 8.164998, 12.899217], [1.73443, 2.060088, 11.841597], [3.474385, 3.609945, 11.240236], [3.474863, 1.265425, 10.427618], [1.74041, 2.841974, 9.602115], [1.738425, 8.278733, 8.859336], [3.477183, 2.047141, 8.089053], [1.739789, 3.608766, 7.286566], [1.739408, 1.272121, 6.516201], [3.47932, 2.811659, 5.776103], [3.480338, 0.50854, 4.960512], [3.464915, 5.946231, 13.990231], [5.233434, 7.357173, 14.580055], [3.464562, 8.850635, 15.404806], [3.463516, 6.585001, 16.265063], [5.19195, 8.118006, 16.954266], [1.723513, 5.822553, 17.776897], [3.489927, 5.875644, 0.866071], [5.225343, 7.4372, 1.392731], [5.226167, 5.094174, 2.486145], [3.481404, 5.929996, 4.118554], [3.481058, 3.604976, 3.564439], [1.637916, 4.454818, 12.820937], [3.474822, 5.931131, 11.808597], [5.203206, 7.499755, 11.235333], [5.213894, 5.151794, 10.397107], [3.475869, 6.737223, 9.591652], [3.476459, 4.387965, 8.854272], [5.216723, 5.940243, 8.080052], [3.478129, 7.499707, 7.283983], [3.478766, 5.160856, 6.513001], [5.218695, 6.701761, 5.772437], [5.218916, 4.396403, 4.960475], [5.321067, 1.822935, 14.011453], [6.944207, 3.494518, 14.539293], [5.215778, 5.044051, 15.424081], [5.219645, 2.692054, 16.242934], [6.941444, 4.237209, 16.93379], [3.462274, 1.934208, 17.755984], [5.228134, 1.986935, 0.839278], [6.96901, 3.539617, 1.390622], [6.963918, 1.209073, 2.481392], [5.220127, 2.04099, 4.121888], [5.220469, 7.49606, 3.56644], [3.470346, 8.239659, 12.912582], [5.215259, 2.059309, 11.840587], [6.95269, 3.601647, 11.201044], [6.953924, 1.255457, 10.428545], [5.211624, 2.841819, 9.601822], [5.214811, 8.278838, 8.859206], [6.955697, 2.048045, 8.091124], [5.216399, 3.608769, 7.28656], [5.218113, 1.27216, 6.516183], [6.95774, 2.810927, 5.777278], [6.958736, 0.509084, 4.959977], [6.943952, 5.824438, 14.014057], [1.697447, 7.357137, 14.580467], [6.943072, 8.881986, 15.483367], [6.941953, 6.585985, 16.261254], [1.734286, 8.117993, 16.954365], [5.2009, 5.822589, 17.776807], [6.968316, 5.877939, 0.859097], [1.755841, 7.437229, 1.392755], [1.744909, 5.09431, 2.48618], [6.959792, 5.930004, 4.118926], [6.959514, 3.604834, 3.567554], [5.302583, 4.451372, 12.819698], [6.95174, 5.948601, 11.799258], [1.744469, 7.499689, 11.236558], [1.736127, 5.152083, 10.397732], [6.954453, 6.740734, 9.591675], [6.955092, 4.387912, 8.845726], [1.737743, 5.940221, 8.080103], [6.956519, 7.500821, 7.284237], [6.957135, 5.161055, 6.511923], [1.740001, 6.701749, 5.772474], [1.741754, 4.396422, 4.960509]]}}, {"cell": "clean Σ9(221) tilt boundary", "dft_version": "0.2.0", "k_mesh": [5, 5, 2], "energy_eV": -561138.5082560682, "stress_GPa": [[1.4584, -0.0, 0.0], [-0.0, -0.1694, -0.0], [0.0, -0.0, -0.5328]], "total_site_moment_bohr_magnetons": 76.3, "start_made_by": "relaxation in the learned potential PET-OMat", "start_angstrom": {"symbols": ["Ni", "Ni", "Ni", "Ni", "Ni", "Ni", "Ni", "Ni", "Ni", "Ni", "Ni", "Ni", "Ni", "Ni", "Ni", "Ni", "Ni", "Ni", "Ni", "Ni", "Ni", "Ni", "Ni", "Ni", "Ni", "Ni", "Ni", "Ni", "Ni", "Ni", "Ni", "Ni", "Ni", "Ni", "Ni", "Ni", "Ni", "Ni", "Ni", "Ni", "Ni", "Ni", "Ni", "Ni", "Ni", "Ni", "Ni", "Ni", "Ni", "Ni", "Ni", "Ni", "Ni", "Ni", "Ni", "Ni", "Ni", "Ni", "Ni", "Ni", "Ni", "Ni", "Ni", "Ni", "Ni", "Ni", "Ni", "Ni", "Ni", "Ni", "Ni", "Ni", "Ni", "Ni", "Ni", "Ni", "Ni", "Ni", "Ni", "Ni", "Ni", "Ni", "Ni", "Ni", "Ni", "Ni", "Ni", "Ni", "Ni", "Ni", "Ni", "Ni", "Ni", "Ni", "Ni", "Ni"], "cell": [[7.378801, -0.0, -0.0], [0.0, 7.378801, -0.0], [0.0, 0.0, 19.057389]], "positions": [[3.07473, 4.954453, 14.376013], [4.304531, 1.265053, 15.427289], [3.07473, 3.251976, 15.909833], [4.304531, 5.379614, 16.408877], [3.07473, 7.372618, 17.054974], [4.304531, 2.057032, 17.678856], [3.07473, 4.133414, 18.191449], [4.304531, 6.157367, 18.790021], [0.61513, 0.814702, 0.331964], [1.84493, 2.904012, 0.885254], [0.61513, 4.940148, 1.484586], [1.84493, 6.964101, 2.083158], [0.61513, 1.661682, 2.595752], [1.84493, 3.724896, 3.219634], [0.61513, 5.717901, 3.86573], [1.84493, 0.466738, 4.364774], [1.84493, 6.941376, 13.893469], [3.07473, 1.690213, 13.394425], [1.84493, 3.683218, 12.748328], [3.07473, 5.746432, 12.124446], [1.84493, 0.444014, 11.611853], [3.07473, 2.467966, 11.013281], [1.84493, 4.504102, 10.413949], [3.07473, 6.593412, 9.860659], [1.84493, 1.250748, 9.261327], [3.07473, 3.2747, 8.662755], [1.84493, 5.351082, 8.150161], [3.07473, 0.035496, 7.526279], [1.84493, 2.0285, 6.880183], [3.07473, 4.156139, 6.381139], [1.84493, 6.143061, 5.898594], [3.07473, 2.453661, 4.847318], [5.534331, 4.954453, 14.376013], [6.764131, 1.265053, 15.427289], [5.534331, 3.251976, 15.909833], [6.764131, 5.379614, 16.408877], [5.534331, 7.372618, 17.054974], [6.764131, 2.057032, 17.678856], [5.534331, 4.133414, 18.191449], [6.764131, 6.157367, 18.790021], [3.07473, 0.814702, 0.331964], [4.304531, 2.904012, 0.885254], [3.07473, 4.940148, 1.484586], [4.304531, 6.964101, 2.083158], [3.07473, 1.661682, 2.595752], [4.304531, 3.724896, 3.219634], [3.07473, 5.717901, 3.86573], [4.304531, 0.466738, 4.364774], [4.304531, 6.941376, 13.893469], [5.534331, 1.690213, 13.394425], [4.304531, 3.683218, 12.748328], [5.534331, 5.746432, 12.124446], [4.304531, 0.444014, 11.611853], [5.534331, 2.467966, 11.013281], [4.304531, 4.504102, 10.413949], [5.534331, 6.593412, 9.860659], [4.304531, 1.250748, 9.261327], [5.534331, 3.2747, 8.662755], [4.304531, 5.351082, 8.150161], [5.534331, 0.035496, 7.526279], [4.304531, 2.0285, 6.880183], [5.534331, 4.156139, 6.381139], [4.304531, 6.143061, 5.898594], [5.534331, 2.453661, 4.847318], [0.61513, 4.954453, 14.376013], [1.84493, 1.265053, 15.427289], [0.61513, 3.251976, 15.909833], [1.84493, 5.379614, 16.408877], [0.61513, 7.372618, 17.054974], [1.84493, 2.057032, 17.678856], [0.61513, 4.133414, 18.191449], [1.84493, 6.157367, 18.790021], [5.534331, 0.814702, 0.331964], [6.764131, 2.904012, 0.885254], [5.534331, 4.940148, 1.484586], [6.764131, 6.964101, 2.083158], [5.534331, 1.661682, 2.595752], [6.764131, 3.724896, 3.219634], [5.534331, 5.717901, 3.86573], [6.764131, 0.466738, 4.364774], [6.764131, 6.941376, 13.893469], [0.61513, 1.690213, 13.394425], [6.764131, 3.683218, 12.748328], [0.61513, 5.746432, 12.124446], [6.764131, 0.444014, 11.611853], [0.61513, 2.467966, 11.013281], [6.764131, 4.504102, 10.413949], [0.61513, 6.593412, 9.860659], [6.764131, 1.250748, 9.261327], [0.61513, 3.2747, 8.662755], [6.764131, 5.351082, 8.150161], [0.61513, 0.035496, 7.526279], [6.764131, 2.0285, 6.880183], [0.61513, 4.156139, 6.381139], [6.764131, 6.143061, 5.898594], [0.61513, 2.453661, 4.847318]]}, "relaxed_by_dft_angstrom": {"symbols": ["Ni", "Ni", "Ni", "Ni", "Ni", "Ni", "Ni", "Ni", "Ni", "Ni", "Ni", "Ni", "Ni", "Ni", "Ni", "Ni", "Ni", "Ni", "Ni", "Ni", "Ni", "Ni", "Ni", "Ni", "Ni", "Ni", "Ni", "Ni", "Ni", "Ni", "Ni", "Ni", "Ni", "Ni", "Ni", "Ni", "Ni", "Ni", "Ni", "Ni", "Ni", "Ni", "Ni", "Ni", "Ni", "Ni", "Ni", "Ni", "Ni", "Ni", "Ni", "Ni", "Ni", "Ni", "Ni", "Ni", "Ni", "Ni", "Ni", "Ni", "Ni", "Ni", "Ni", "Ni", "Ni", "Ni", "Ni", "Ni", "Ni", "Ni", "Ni", "Ni", "Ni", "Ni", "Ni", "Ni", "Ni", "Ni", "Ni", "Ni", "Ni", "Ni", "Ni", "Ni", "Ni", "Ni", "Ni", "Ni", "Ni", "Ni", "Ni", "Ni", "Ni", "Ni", "Ni", "Ni"], "cell": [[7.378801, 0.0, 0.0], [0.0, 7.378801, 0.0], [0.0, 0.0, 19.057389]], "positions": [[3.07473, 4.957067, 14.374823], [4.304531, 1.267666, 15.428479], [3.07473, 3.258985, 15.918489], [4.304531, 5.375549, 16.419784], [3.07473, 7.376169, 17.06123], [4.304531, 2.056796, 17.678115], [3.07473, 4.130511, 18.196071], [4.304531, 6.160526, 18.795124], [0.61513, 0.817953, 0.330651], [1.84493, 2.90076, 0.886568], [0.61513, 4.936989, 1.479484], [1.84493, 6.967003, 2.078536], [0.61513, 1.661918, 2.596492], [1.84493, 3.721346, 3.213377], [0.61513, 5.721965, 3.854824], [1.84493, 0.459728, 4.356119], [1.84493, 6.948386, 13.884813], [3.07473, 1.686149, 13.383518], [1.84493, 3.686769, 12.742072], [3.07473, 5.746197, 12.125187], [1.84493, 0.441111, 11.607231], [3.07473, 2.471125, 11.008178], [1.84493, 4.507354, 10.415262], [3.07473, 6.590161, 9.859345], [1.84493, 1.247589, 9.266429], [3.07473, 3.277603, 8.667377], [1.84493, 5.351318, 8.149421], [3.07473, 0.031945, 7.532536], [1.84493, 2.032565, 6.891089], [3.07473, 4.149129, 6.389794], [1.84493, 6.140448, 5.899784], [3.07473, 2.451047, 4.846129], [5.534331, 4.957067, 14.374823], [6.764131, 1.267666, 15.428479], [5.534331, 3.258985, 15.918489], [6.764131, 5.375549, 16.419784], [5.534331, 7.376169, 17.06123], [6.764131, 2.056796, 17.678115], [5.534331, 4.130511, 18.196071], [6.764131, 6.160526, 18.795124], [3.07473, 0.817953, 0.330651], [4.304531, 2.90076, 0.886568], [3.07473, 4.936989, 1.479484], [4.304531, 6.967003, 2.078536], [3.07473, 1.661918, 2.596492], [4.304531, 3.721346, 3.213377], [3.07473, 5.721965, 3.854824], [4.304531, 0.459728, 4.356119], [4.304531, 6.948386, 13.884813], [5.534331, 1.686149, 13.383518], [4.304531, 3.686769, 12.742072], [5.534331, 5.746197, 12.125187], [4.304531, 0.441111, 11.607231], [5.534331, 2.471125, 11.008178], [4.304531, 4.507354, 10.415262], [5.534331, 6.590161, 9.859345], [4.304531, 1.247589, 9.266429], [5.534331, 3.277603, 8.667377], [4.304531, 5.351318, 8.149421], [5.534331, 0.031945, 7.532536], [4.304531, 2.032565, 6.891089], [5.534331, 4.149129, 6.389794], [4.304531, 6.140448, 5.899784], [5.534331, 2.451047, 4.846129], [0.61513, 4.957067, 14.374823], [1.84493, 1.267666, 15.428479], [0.61513, 3.258985, 15.918489], [1.84493, 5.375549, 16.419784], [0.61513, 7.376169, 17.06123], [1.84493, 2.056796, 17.678115], [0.61513, 4.130511, 18.196071], [1.84493, 6.160526, 18.795124], [5.534331, 0.817953, 0.330651], [6.764131, 2.90076, 0.886568], [5.534331, 4.936989, 1.479484], [6.764131, 6.967003, 2.078536], [5.534331, 1.661918, 2.596492], [6.764131, 3.721346, 3.213377], [5.534331, 5.721965, 3.854824], [6.764131, 0.459728, 4.356119], [6.764131, 6.948386, 13.884813], [0.61513, 1.686149, 13.383518], [6.764131, 3.686769, 12.742072], [0.61513, 5.746197, 12.125187], [6.764131, 0.441111, 11.607231], [0.61513, 2.471125, 11.008178], [6.764131, 4.507354, 10.415262], [0.61513, 6.590161, 9.859345], [6.764131, 1.247589, 9.266429], [0.61513, 3.277603, 8.667377], [6.764131, 5.351318, 8.149421], [0.61513, 0.031945, 7.532536], [6.764131, 2.032565, 6.891089], [0.61513, 4.149129, 6.389794], [6.764131, 6.140448, 5.899784], [0.61513, 2.451047, 4.846129]]}}, {"cell": "Σ9(221) tilt boundary with one Au", "site": "in place of one Ni, 0.1 Å from site 3, with like sites only 2.46 Å apart, 12 neighbours at 2.50–2.86 Å and the next at 3.26", "energy_from_the_grain_eV": -0.432, "dft_version": "0.2.0", "k_mesh": [5, 5, 2], "energy_eV": -568456.3703157654, "stress_GPa": [[-0.0925, -0.0, -0.0], [-0.0, -1.1641, 0.4405], [-0.0, 0.4405, -2.2359]], "total_site_moment_bohr_magnetons": 75.29, "start_made_by": "relaxation in the learned potential PET-OMat", "start_angstrom": {"symbols": ["Ni", "Ni", "Ni", "Ni", "Ni", "Ni", "Ni", "Ni", "Ni", "Ni", "Ni", "Ni", "Ni", "Ni", "Ni", "Ni", "Ni", "Ni", "Ni", "Ni", "Ni", "Ni", "Ni", "Ni", "Ni", "Ni", "Ni", "Ni", "Au", "Ni", "Ni", "Ni", "Ni", "Ni", "Ni", "Ni", "Ni", "Ni", "Ni", "Ni", "Ni", "Ni", "Ni", "Ni", "Ni", "Ni", "Ni", "Ni", "Ni", "Ni", "Ni", "Ni", "Ni", "Ni", "Ni", "Ni", "Ni", "Ni", "Ni", "Ni", "Ni", "Ni", "Ni", "Ni", "Ni", "Ni", "Ni", "Ni", "Ni", "Ni", "Ni", "Ni", "Ni", "Ni", "Ni", "Ni", "Ni", "Ni", "Ni", "Ni", "Ni", "Ni", "Ni", "Ni", "Ni", "Ni", "Ni", "Ni", "Ni", "Ni", "Ni", "Ni", "Ni", "Ni", "Ni", "Ni"], "cell": [[7.378801, 0.0, 0.0], [0.0, 7.378801, 0.0], [0.0, 0.0, 19.057389]], "positions": [[3.076174, 4.941752, 14.386103], [4.306278, 1.294761, 15.425976], [3.076312, 3.274745, 15.934429], [4.305976, 5.406485, 16.410548], [3.075109, 7.404037, 17.048388], [4.306229, 2.079348, 17.676701], [3.076306, 4.163158, 18.186381], [4.30471, 6.197843, 18.777047], [0.615983, 0.844969, 0.319739], [1.845874, 2.936157, 0.867023], [0.616023, 4.983658, 1.452713], [1.845874, 7.000227, 2.070951], [0.614368, 1.696146, 2.567784], [1.845874, 3.772342, 3.164705], [0.618257, 5.760315, 3.858065], [1.845874, 0.515011, 4.331933], [1.845874, 6.932963, 13.927456], [3.076429, 1.657275, 13.388488], [1.845874, 3.658189, 12.770024], [3.075905, 5.71764, 12.158885], [1.845874, 0.403067, 11.644096], [3.077286, 2.439187, 11.038634], [1.845874, 4.468804, 10.450571], [3.077858, 6.539552, 9.906321], [1.845874, 1.193756, 9.34027], [3.093581, 3.252383, 8.711183], [1.845874, 5.300031, 8.180324], [3.120084, -0.077979, 7.625423], [1.845874, 1.92216, 6.82331], [3.09205, 4.189549, 6.39038], [1.845874, 6.186206, 5.91383], [3.127527, 2.555978, 4.761749], [5.535275, 4.944923, 14.381821], [6.764272, 1.294761, 15.425976], [5.535275, 3.275831, 15.930749], [6.764574, 5.406485, 16.410548], [5.535275, 7.404788, 17.051117], [6.764321, 2.079348, 17.676701], [5.535275, 4.164076, 18.183634], [6.76584, 6.197843, 18.777047], [3.075766, 0.844969, 0.319739], [4.307302, 2.935449, 0.86759], [3.075725, 4.983658, 1.452713], [4.303796, 7.002419, 2.076137], [3.077381, 1.696146, 2.567784], [4.315928, 3.782993, 3.156911], [3.073492, 5.760315, 3.858065], [4.304527, 0.499427, 4.363206], [4.305557, 6.934342, 13.920726], [5.535275, 1.656599, 13.384873], [4.306459, 3.659058, 12.768102], [5.535275, 5.721568, 12.149188], [4.305687, 0.407051, 11.630905], [5.535275, 2.439075, 11.031488], [4.309625, 4.472902, 10.449407], [5.535275, 6.555347, 9.887172], [4.306569, 1.214984, 9.297762], [5.535275, 3.234089, 8.685126], [4.316735, 5.300463, 8.180217], [5.535275, -0.008559, 7.574187], [4.35957, 1.991374, 6.868647], [5.535275, 4.143717, 6.413011], [4.317145, 6.155592, 5.904334], [5.535275, 2.515808, 4.808731], [0.615575, 4.941752, 14.386103], [1.845874, 1.296896, 15.426628], [0.615437, 3.274745, 15.934429], [1.845874, 5.404271, 16.412251], [0.61664, 7.404037, 17.048388], [1.845874, 2.080148, 17.676273], [0.615443, 4.163158, 18.186381], [1.845874, 6.195678, 18.778458], [5.535275, 0.845734, 0.326398], [6.763248, 2.935449, 0.86759], [5.535275, 4.987974, 1.44583], [6.766754, 7.002419, 2.076137], [5.535275, 1.695549, 2.584743], [6.754622, 3.782993, 3.156911], [5.535275, 5.767403, 3.843833], [6.766023, 0.499427, 4.363206], [6.764992, 6.934342, 13.920726], [0.61532, 1.657275, 13.388488], [6.76409, 3.659058, 12.768102], [0.615844, 5.71764, 12.158885], [6.764863, 0.407051, 11.630905], [0.614463, 2.439187, 11.038634], [6.760925, 4.472902, 10.449407], [0.613891, 6.539552, 9.906321], [6.763981, 1.214984, 9.297762], [0.598168, 3.252383, 8.711183], [6.753815, 5.300463, 8.180217], [0.571665, -0.077979, 7.625423], [6.710979, 1.991374, 6.868647], [0.599698, 4.189549, 6.39038], [6.753404, 6.155592, 5.904334], [0.564222, 2.555978, 4.761749]]}, "relaxed_by_dft_angstrom": {"symbols": ["Ni", "Ni", "Ni", "Ni", "Ni", "Ni", "Ni", "Ni", "Ni", "Ni", "Ni", "Ni", "Ni", "Ni", "Ni", "Ni", "Ni", "Ni", "Ni", "Ni", "Ni", "Ni", "Ni", "Ni", "Ni", "Ni", "Ni", "Ni", "Au", "Ni", "Ni", "Ni", "Ni", "Ni", "Ni", "Ni", "Ni", "Ni", "Ni", "Ni", "Ni", "Ni", "Ni", "Ni", "Ni", "Ni", "Ni", "Ni", "Ni", "Ni", "Ni", "Ni", "Ni", "Ni", "Ni", "Ni", "Ni", "Ni", "Ni", "Ni", "Ni", "Ni", "Ni", "Ni", "Ni", "Ni", "Ni", "Ni", "Ni", "Ni", "Ni", "Ni", "Ni", "Ni", "Ni", "Ni", "Ni", "Ni", "Ni", "Ni", "Ni", "Ni", "Ni", "Ni", "Ni", "Ni", "Ni", "Ni", "Ni", "Ni", "Ni", "Ni", "Ni", "Ni", "Ni", "Ni"], "cell": [[7.378801, 0.0, 0.0], [0.0, 7.378801, 0.0], [0.0, 0.0, 19.057389]], "positions": [[3.075966, 4.943052, 14.38697], [4.306237, 1.293798, 15.426413], [3.075836, 3.274584, 15.931865], [4.30581, 5.40599, 16.411585], [3.075213, 7.404538, 17.049712], [4.306106, 2.081201, 17.676116], [3.075986, 4.163055, 18.186946], [4.304772, 6.197373, 18.778015], [0.615729, 0.845903, 0.319367], [1.845874, 2.93648, 0.868951], [0.61601, 4.982863, 1.455307], [1.845874, 7.001782, 2.072463], [0.614194, 1.696151, 2.568579], [1.845874, 3.773904, 3.16853], [0.617806, 5.764357, 3.856069], [1.845874, 0.514151, 4.336334], [1.845874, 6.932214, 13.922756], [3.07637, 1.657846, 13.388874], [1.845874, 3.659411, 12.769936], [3.076158, 5.717243, 12.157225], [1.845874, 0.403695, 11.64219], [3.077305, 2.439057, 11.039711], [1.845874, 4.47074, 10.449765], [3.077912, 6.541639, 9.90437], [1.845874, 1.194363, 9.340432], [3.093679, 3.254603, 8.71421], [1.845874, 5.299978, 8.178704], [3.120292, -0.078528, 7.619716], [1.845874, 1.92169, 6.820593], [3.097425, 4.187788, 6.382992], [1.845874, 6.172918, 5.912681], [3.125234, 2.551412, 4.763069], [5.535275, 4.946692, 14.383674], [6.764313, 1.293798, 15.426413], [5.535275, 3.276175, 15.928843], [6.764739, 5.40599, 16.411585], [5.535275, 7.405234, 17.052053], [6.764444, 2.081201, 17.676116], [5.535275, 4.16412, 18.185068], [6.765778, 6.197373, 18.778015], [3.07602, 0.845903, 0.319367], [4.307085, 2.936065, 0.868664], [3.075739, 4.982863, 1.455307], [4.304736, 7.002367, 2.074245], [3.077554, 1.696151, 2.568579], [4.314141, 3.780408, 3.16155], [3.073943, 5.764357, 3.856069], [4.307913, 0.498509, 4.357668], [4.305302, 6.933887, 13.919099], [5.535275, 1.657042, 13.386116], [4.306564, 3.659997, 12.76942], [5.535275, 5.720257, 12.149438], [4.305551, 0.40735, 11.632267], [5.535275, 2.438386, 11.032891], [4.308724, 4.47289, 10.448223], [5.535275, 6.556741, 9.889947], [4.306936, 1.214077, 9.297372], [5.535275, 3.2367, 8.691511], [4.315778, 5.303097, 8.179791], [5.535275, -0.009575, 7.574095], [4.367263, 1.996015, 6.871097], [5.535275, 4.144033, 6.412867], [4.315961, 6.153598, 5.904221], [5.535275, 2.513943, 4.810292], [0.615782, 4.943052, 14.38697], [1.845874, 1.293942, 15.427251], [0.615913, 3.274584, 15.931865], [1.845874, 5.404617, 16.412696], [0.616535, 7.404538, 17.049712], [1.845874, 2.081468, 17.676481], [0.615763, 4.163055, 18.186946], [1.845874, 6.195692, 18.780484], [5.535275, 0.846664, 0.323749], [6.763464, 2.936065, 0.868664], [5.535275, 4.985463, 1.449736], [6.765814, 7.002367, 2.074245], [5.535275, 1.695925, 2.581779], [6.756409, 3.780408, 3.16155], [5.535275, 5.76432, 3.844008], [6.762637, 0.498509, 4.357668], [6.765248, 6.933887, 13.919099], [0.615379, 1.657846, 13.388874], [6.763986, 3.659997, 12.76942], [0.615591, 5.717243, 12.157225], [6.764999, 0.40735, 11.632267], [0.614444, 2.439057, 11.039711], [6.761826, 4.47289, 10.448223], [0.613837, 6.541639, 9.90437], [6.763614, 1.214077, 9.297372], [0.59807, 3.254603, 8.71421], [6.754772, 5.303097, 8.179791], [0.571457, -0.078528, 7.619716], [6.703287, 1.996015, 6.871097], [0.594323, 4.187788, 6.382992], [6.754589, 6.153598, 5.904221], [0.566515, 2.551412, 4.763069]]}}, {"cell": "Σ9(221) tilt boundary with one Au", "site": "in place of one Ni, 0.2 Å from site 2, with like sites only 2.46 Å apart, 11 neighbours at 2.40–2.79 Å and the next at 3.29", "energy_from_the_grain_eV": -0.348, "dft_version": "0.2.0", "k_mesh": [5, 5, 2], "energy_eV": -568456.2980051531, "stress_GPa": [[0.1862, -0.0, -0.0], [-0.0, -1.5825, 0.3318], [-0.0, 0.3318, -1.902]], "total_site_moment_bohr_magnetons": 75.21, "start_made_by": "relaxation in the learned potential PET-OMat", "start_angstrom": {"symbols": ["Ni", "Ni", "Ni", "Ni", "Ni", "Ni", "Ni", "Ni", "Ni", "Ni", "Ni", "Ni", "Ni", "Ni", "Ni", "Ni", "Ni", "Ni", "Ni", "Ni", "Ni", "Ni", "Ni", "Ni", "Ni", "Ni", "Ni", "Ni", "Ni", "Ni", "Ni", "Ni", "Ni", "Ni", "Ni", "Ni", "Ni", "Ni", "Ni", "Ni", "Ni", "Ni", "Ni", "Ni", "Ni", "Ni", "Ni", "Ni", "Ni", "Ni", "Ni", "Ni", "Ni", "Ni", "Ni", "Ni", "Ni", "Ni", "Ni", "Ni", "Ni", "Ni", "Ni", "Ni", "Ni", "Ni", "Au", "Ni", "Ni", "Ni", "Ni", "Ni", "Ni", "Ni", "Ni", "Ni", "Ni", "Ni", "Ni", "Ni", "Ni", "Ni", "Ni", "Ni", "Ni", "Ni", "Ni", "Ni", "Ni", "Ni", "Ni", "Ni", "Ni", "Ni", "Ni", "Ni"], "cell": [[7.378801, 0.0, 0.0], [0.0, 7.378801, 0.0], [0.0, 0.0, 19.057389]], "positions": [[3.071392, 5.011989, 14.39226], [4.305475, 1.181277, 15.468408], [3.132821, 3.215396, 15.891069], [4.305475, 5.340627, 16.451625], [3.089725, 7.331504, 17.138419], [4.305475, 2.027273, 17.701927], [3.073989, 4.096679, 18.204934], [4.305475, 6.1132, 18.845744], [0.616074, 0.796286, 0.360908], [1.845675, 2.880233, 0.902717], [0.616074, 4.908196, 1.513404], [1.84565, 6.942935, 2.105914], [0.616074, 1.647092, 2.611849], [1.846004, 3.698554, 3.238507], [0.616074, 5.698513, 3.879727], [1.845881, 0.450462, 4.359613], [1.875558, 7.008121, 13.747932], [3.080265, 1.748374, 13.419623], [1.836308, 3.741298, 12.759774], [3.08109, 5.76646, 12.095103], [1.849496, 0.497997, 11.561079], [3.074793, 2.521842, 11.021722], [1.847544, 4.538705, 10.399248], [3.077968, 6.624593, 9.845497], [1.846786, 1.29128, 9.259013], [3.076446, 3.311003, 8.66376], [1.847244, 5.37678, 8.138929], [3.076446, 0.064226, 7.532641], [1.846469, 2.065539, 6.903403], [3.07659, 4.166561, 6.373462], [1.847023, 6.159767, 5.910345], [3.076842, 2.43118, 4.864976], [5.539557, 5.011989, 14.39226], [6.716449, 1.081457, 15.456404], [5.478128, 3.215396, 15.891069], [6.746462, 5.387839, 16.451455], [5.521225, 7.331504, 17.138419], [6.750139, 2.014437, 17.701542], [5.536961, 4.096679, 18.204934], [6.764392, 6.121928, 18.842673], [3.077237, 0.792031, 0.36679], [4.305475, 2.88096, 0.903776], [3.074439, 4.905775, 1.512091], [4.305475, 6.942453, 2.103825], [3.075664, 1.647778, 2.613564], [4.305475, 3.699456, 3.237858], [3.076145, 5.698307, 3.881232], [4.305475, 0.44891, 4.358917], [4.305475, 6.979522, 13.834501], [5.530684, 1.748374, 13.419623], [4.305475, 3.737394, 12.754779], [5.52986, 5.76646, 12.095103], [4.305475, 0.48877, 11.604121], [5.536157, 2.521842, 11.021722], [4.305475, 4.53632, 10.401941], [5.532981, 6.624593, 9.845497], [4.305475, 1.288354, 9.276208], [5.534504, 3.311003, 8.66376], [4.305475, 5.376116, 8.142588], [5.534503, 0.064226, 7.532641], [4.305475, 2.062732, 6.908264], [5.534359, 4.166561, 6.373462], [4.305475, 6.16068, 5.912954], [5.534108, 2.43118, 4.864976], [0.616074, 5.179162, 14.334601], [1.8945, 1.081457, 15.456404], [0.616074, 3.216795, 15.710939], [1.864487, 5.387839, 16.451455], [0.616074, 7.342512, 17.133337], [1.860811, 2.014437, 17.701542], [0.616074, 4.103673, 18.21978], [1.846558, 6.121928, 18.842673], [5.533712, 0.792031, 0.36679], [6.765274, 2.880233, 0.902717], [5.53651, 4.905775, 1.512091], [6.7653, 6.942935, 2.105914], [5.535286, 1.647778, 2.613564], [6.764945, 3.698554, 3.238507], [5.534804, 5.698307, 3.881232], [6.765069, 0.450462, 4.359613], [6.735391, 7.008121, 13.747932], [0.616074, 1.704558, 13.383504], [6.774642, 3.741298, 12.759774], [0.616074, 5.789336, 12.058482], [6.761454, 0.497997, 11.561079], [0.616074, 2.523426, 11.01017], [6.763406, 4.538705, 10.399248], [0.616074, 6.628955, 9.824757], [6.764164, 1.29128, 9.259013], [0.616074, 3.313767, 8.661124], [6.763706, 5.37678, 8.138929], [0.616074, 0.066602, 7.521457], [6.76448, 2.065539, 6.903403], [0.616074, 4.167467, 6.371115], [6.763927, 6.159767, 5.910345], [0.616074, 2.431089, 4.863784]]}, "relaxed_by_dft_angstrom": {"symbols": ["Ni", "Ni", "Ni", "Ni", "Ni", "Ni", "Ni", "Ni", "Ni", "Ni", "Ni", "Ni", "Ni", "Ni", "Ni", "Ni", "Ni", "Ni", "Ni", "Ni", "Ni", "Ni", "Ni", "Ni", "Ni", "Ni", "Ni", "Ni", "Ni", "Ni", "Ni", "Ni", "Ni", "Ni", "Ni", "Ni", "Ni", "Ni", "Ni", "Ni", "Ni", "Ni", "Ni", "Ni", "Ni", "Ni", "Ni", "Ni", "Ni", "Ni", "Ni", "Ni", "Ni", "Ni", "Ni", "Ni", "Ni", "Ni", "Ni", "Ni", "Ni", "Ni", "Ni", "Ni", "Ni", "Ni", "Au", "Ni", "Ni", "Ni", "Ni", "Ni", "Ni", "Ni", "Ni", "Ni", "Ni", "Ni", "Ni", "Ni", "Ni", "Ni", "Ni", "Ni", "Ni", "Ni", "Ni", "Ni", "Ni", "Ni", "Ni", "Ni", "Ni", "Ni", "Ni", "Ni"], "cell": [[7.378801, 0.0, 0.0], [0.0, 7.378801, 0.0], [0.0, 0.0, 19.057389]], "positions": [[3.077725, 5.003556, 14.383519], [4.305475, 1.18993, 15.464132], [3.135723, 3.219171, 15.899214], [4.305475, 5.343248, 16.447121], [3.088927, 7.330794, 17.131254], [4.305475, 2.027605, 17.704909], [3.073559, 4.101681, 18.206056], [4.305475, 6.115477, 18.843277], [0.616074, 0.794, 0.360301], [1.846416, 2.878039, 0.906469], [0.616074, 4.910027, 1.509166], [1.845835, 6.941863, 2.106835], [0.616074, 1.643513, 2.613018], [1.846056, 3.698002, 3.235753], [0.616074, 5.697067, 3.878936], [1.845986, 0.451004, 4.362618], [1.86601, 6.997423, 13.773282], [3.07926, 1.74151, 13.411888], [1.840351, 3.738277, 12.743797], [3.081025, 5.771331, 12.097274], [1.849672, 0.49525, 11.572651], [3.074276, 2.517636, 11.015005], [1.847021, 4.53989, 10.397697], [3.07746, 6.627746, 9.846415], [1.847183, 1.28971, 9.258388], [3.076449, 3.311629, 8.661684], [1.8467, 5.380421, 8.140921], [3.076244, 0.065549, 7.530176], [1.846459, 2.067269, 6.90152], [3.076402, 4.169155, 6.375625], [1.846971, 6.159865, 5.909772], [3.076115, 2.434317, 4.863434], [5.533224, 5.003556, 14.383519], [6.708641, 1.094499, 15.454227], [5.475226, 3.219171, 15.899214], [6.745657, 5.398205, 16.440542], [5.522022, 7.330794, 17.131254], [6.745075, 2.010242, 17.712878], [5.537391, 4.101681, 18.206056], [6.76352, 6.126255, 18.838384], [3.077989, 0.790075, 0.366286], [4.305475, 2.879945, 0.904728], [3.074122, 4.906984, 1.510134], [4.305475, 6.94128, 2.104583], [3.076132, 1.644248, 2.615103], [4.305475, 3.698903, 3.234903], [3.076066, 5.695966, 3.882655], [4.305475, 0.449532, 4.364066], [4.305475, 6.979879, 13.841051], [5.531689, 1.74151, 13.411888], [4.305475, 3.732851, 12.745536], [5.529924, 5.771331, 12.097274], [4.305475, 0.488379, 11.600163], [5.536673, 2.517636, 11.015005], [4.305475, 4.538328, 10.402385], [5.533489, 6.627746, 9.846415], [4.305475, 1.287533, 9.269715], [5.534501, 3.311629, 8.661684], [4.305475, 5.37899, 8.144272], [5.534706, 0.065549, 7.530176], [4.305475, 2.064621, 6.90464], [5.534548, 4.169155, 6.375625], [4.305475, 6.159782, 5.912304], [5.534835, 2.434317, 4.863434], [0.616074, 5.139177, 14.319948], [1.902309, 1.094499, 15.454227], [0.616074, 3.213563, 15.746949], [1.865292, 5.398205, 16.440542], [0.616074, 7.346186, 17.123237], [1.865874, 2.010242, 17.712878], [0.616074, 4.111089, 18.23113], [1.847429, 6.126255, 18.838384], [5.532961, 0.790075, 0.366286], [6.764533, 2.878039, 0.906469], [5.536827, 4.906984, 1.510134], [6.765114, 6.941863, 2.106835], [5.534818, 1.644248, 2.615103], [6.764893, 3.698002, 3.235753], [5.534884, 5.695966, 3.882655], [6.764963, 0.451004, 4.362618], [6.744939, 6.997423, 13.773282], [0.616074, 1.710404, 13.391979], [6.770598, 3.738277, 12.743797], [0.616074, 5.791787, 12.059408], [6.761278, 0.49525, 11.572651], [0.616074, 2.517368, 11.007098], [6.763928, 4.53989, 10.397697], [0.616074, 6.633374, 9.829349], [6.763767, 1.28971, 9.258388], [0.616074, 3.312747, 8.659623], [6.76425, 5.380421, 8.140921], [0.616074, 0.068071, 7.521159], [6.764491, 2.067269, 6.90152], [0.616074, 4.169892, 6.373323], [6.763978, 6.159865, 5.909772], [0.616074, 2.433862, 4.862429]]}}, {"cell": "Σ9(221) tilt boundary with one Au", "site": "in place of one Ni, 0.1 Å from site 4, with like sites only 2.46 Å apart, 11 neighbours at 2.49–2.62 Å and the next at 3.36", "energy_from_the_grain_eV": -0.234, "dft_version": "0.2.0", "k_mesh": [5, 5, 2], "energy_eV": -568456.1902999689, "stress_GPa": [[-0.2535, -0.0, -0.0], [-0.0, -2.0101, -0.0452], [-0.0, -0.0452, -1.6883]], "total_site_moment_bohr_magnetons": 75.14, "start_made_by": "relaxation in the learned potential PET-OMat", "start_angstrom": {"symbols": ["Ni", "Ni", "Ni", "Ni", "Ni", "Ni", "Ni", "Ni", "Ni", "Ni", "Ni", "Ni", "Ni", "Ni", "Ni", "Ni", "Ni", "Ni", "Ni", "Ni", "Ni", "Ni", "Ni", "Ni", "Ni", "Ni", "Ni", "Ni", "Ni", "Ni", "Ni", "Ni", "Ni", "Ni", "Ni", "Ni", "Ni", "Ni", "Ni", "Ni", "Ni", "Ni", "Ni", "Ni", "Ni", "Ni", "Ni", "Ni", "Ni", "Ni", "Ni", "Ni", "Ni", "Ni", "Ni", "Ni", "Ni", "Ni", "Ni", "Au", "Ni", "Ni", "Ni", "Ni", "Ni", "Ni", "Ni", "Ni", "Ni", "Ni", "Ni", "Ni", "Ni", "Ni", "Ni", "Ni", "Ni", "Ni", "Ni", "Ni", "Ni", "Ni", "Ni", "Ni", "Ni", "Ni", "Ni", "Ni", "Ni", "Ni", "Ni", "Ni", "Ni", "Ni", "Ni", "Ni"], "cell": [[7.378801, 0.0, 0.0], [0.0, 7.378801, 0.0], [0.0, 0.0, 19.057389]], "positions": [[3.075052, 4.973027, 14.389739], [4.305447, 1.28201, 15.436867], [3.075453, 3.268365, 15.918885], [4.305412, 5.382225, 16.42972], [3.075912, 7.384126, 17.058973], [4.305591, 2.067218, 17.67884], [3.075877, 4.134908, 18.197071], [4.30571, 6.168224, 18.79094], [0.615667, 0.828394, 0.321533], [1.845874, 2.902361, 0.885449], [0.615706, 4.938254, 1.467648], [1.845874, 6.981838, 2.053697], [0.615063, 1.664081, 2.595081], [1.845874, 3.717929, 3.206747], [0.627391, 5.735026, 3.795255], [1.845874, 0.457225, 4.35136], [1.845874, 6.958126, 13.898808], [3.074691, 1.690525, 13.397339], [1.845874, 3.695587, 12.766464], [3.076702, 5.7552, 12.144671], [1.845874, 0.442118, 11.619344], [3.07057, 2.478768, 11.040297], [1.845874, 4.520901, 10.443888], [3.07697, 6.589907, 9.869661], [1.845874, 1.246705, 9.281414], [3.062433, 3.284091, 8.711257], [1.845874, 5.354421, 8.161321], [3.025687, 0.026482, 7.515806], [1.845874, 2.040387, 6.905239], [3.049939, 4.130282, 6.412615], [1.845874, 6.10829, 5.86876], [3.072939, 2.448088, 4.845093], [5.535275, 4.970451, 14.392338], [6.765102, 1.28201, 15.436867], [5.535275, 3.268372, 15.922917], [6.765138, 5.382225, 16.42972], [5.535275, 7.384725, 17.060063], [6.764959, 2.067218, 17.67884], [5.535275, 4.135748, 18.1998], [6.76484, 6.168224, 18.79094], [3.076081, 0.828394, 0.321533], [4.306005, 2.903815, 0.888726], [3.076043, 4.938254, 1.467648], [4.305834, 6.979598, 2.058375], [3.076686, 1.664081, 2.595081], [4.306005, 3.721504, 3.216007], [3.064358, 5.735026, 3.795255], [4.30459, 0.453054, 4.353409], [4.304996, 6.957502, 13.906939], [5.535275, 1.689722, 13.398911], [4.304635, 3.692264, 12.770823], [5.535275, 5.749201, 12.15501], [4.304253, 0.442826, 11.629698], [5.535275, 2.476358, 11.041554], [4.304256, 4.510802, 10.446345], [5.535275, 6.575292, 9.90378], [4.281447, 1.266777, 9.320319], [5.535275, 3.279772, 8.710409], [4.280742, 5.311041, 8.163299], [5.535275, 0.058587, 7.429706], [4.26105, 2.140061, 6.918699], [5.535275, 4.146576, 6.410628], [4.253349, 6.038476, 5.816347], [5.535275, 2.444297, 4.861568], [0.616696, 4.973027, 14.389739], [1.845874, 1.279051, 15.435127], [0.616296, 3.268365, 15.918885], [1.845874, 5.382062, 16.428771], [0.615837, 7.384126, 17.058973], [1.845874, 2.06673, 17.676328], [0.615871, 4.134908, 18.197071], [1.845874, 6.167601, 18.789155], [5.535275, 0.829039, 0.325495], [6.764545, 2.903815, 0.888726], [5.535275, 4.939117, 1.471731], [6.764716, 6.979598, 2.058375], [5.535275, 1.665919, 2.602515], [6.764545, 3.721504, 3.216007], [5.535275, 5.735194, 3.806916], [6.765959, 0.453054, 4.353409], [6.765554, 6.957502, 13.906939], [0.617058, 1.690525, 13.397339], [6.765915, 3.692264, 12.770823], [0.615046, 5.7552, 12.144671], [6.766296, 0.442826, 11.629698], [0.621179, 2.478768, 11.040297], [6.766294, 4.510802, 10.446345], [0.614778, 6.589907, 9.869661], [6.789103, 1.266777, 9.320319], [0.629316, 3.284091, 8.711257], [6.789807, 5.311041, 8.163299], [0.666062, 0.026482, 7.515806], [6.8095, 2.140061, 6.918699], [0.641809, 4.130282, 6.412615], [6.817201, 6.038476, 5.816347], [0.618809, 2.448088, 4.845093]]}, "relaxed_by_dft_angstrom": {"symbols": ["Ni", "Ni", "Ni", "Ni", "Ni", "Ni", "Ni", "Ni", "Ni", "Ni", "Ni", "Ni", "Ni", "Ni", "Ni", "Ni", "Ni", "Ni", "Ni", "Ni", "Ni", "Ni", "Ni", "Ni", "Ni", "Ni", "Ni", "Ni", "Ni", "Ni", "Ni", "Ni", "Ni", "Ni", "Ni", "Ni", "Ni", "Ni", "Ni", "Ni", "Ni", "Ni", "Ni", "Ni", "Ni", "Ni", "Ni", "Ni", "Ni", "Ni", "Ni", "Ni", "Ni", "Ni", "Ni", "Ni", "Ni", "Ni", "Ni", "Au", "Ni", "Ni", "Ni", "Ni", "Ni", "Ni", "Ni", "Ni", "Ni", "Ni", "Ni", "Ni", "Ni", "Ni", "Ni", "Ni", "Ni", "Ni", "Ni", "Ni", "Ni", "Ni", "Ni", "Ni", "Ni", "Ni", "Ni", "Ni", "Ni", "Ni", "Ni", "Ni", "Ni", "Ni", "Ni", "Ni"], "cell": [[7.378801, 0.0, 0.0], [0.0, 7.378801, 0.0], [0.0, 0.0, 19.057389]], "positions": [[3.074494, 4.971544, 14.389918], [4.305368, 1.279371, 15.437921], [3.075666, 3.266227, 15.917553], [4.30535, 5.381449, 16.427583], [3.075838, 7.382823, 17.060357], [4.305683, 2.06661, 17.678485], [3.07562, 4.135165, 18.195175], [4.305736, 6.165729, 18.79053], [0.615926, 0.826103, 0.321012], [1.845874, 2.903323, 0.88419], [0.615829, 4.937228, 1.469674], [1.845874, 6.977127, 2.058446], [0.615188, 1.664472, 2.590579], [1.845874, 3.716091, 3.207476], [0.624627, 5.729556, 3.804769], [1.845874, 0.457475, 4.343856], [1.845874, 6.956817, 13.901503], [3.075042, 1.69086, 13.399832], [1.845874, 3.694029, 12.76622], [3.076593, 5.754051, 12.14669], [1.845874, 0.442506, 11.623849], [3.071616, 2.478615, 11.039843], [1.845874, 4.520421, 10.445538], [3.075714, 6.590909, 9.874323], [1.845874, 1.251827, 9.286069], [3.063365, 3.287529, 8.706904], [1.845874, 5.353904, 8.162773], [3.017807, 0.02847, 7.525624], [1.845874, 2.04266, 6.904206], [3.051863, 4.134687, 6.406623], [1.845874, 6.118916, 5.872194], [3.073901, 2.443917, 4.845063], [5.535275, 4.969447, 14.391281], [6.765181, 1.279371, 15.437921], [5.535275, 3.265781, 15.919832], [6.7652, 5.381449, 16.427583], [5.535275, 7.383123, 17.060887], [6.764867, 2.06661, 17.678485], [5.535275, 4.135821, 18.196986], [6.764814, 6.165729, 18.79053], [3.075822, 0.826103, 0.321012], [4.30581, 2.905042, 0.885853], [3.07592, 4.937228, 1.469674], [4.305547, 6.975223, 2.05795], [3.07656, 1.664472, 2.590579], [4.305443, 3.718385, 3.215088], [3.067122, 5.729556, 3.804769], [4.303693, 0.451042, 4.33757], [4.305172, 6.955689, 13.907576], [5.535275, 1.688839, 13.400119], [4.304429, 3.691865, 12.771405], [5.535275, 5.748855, 12.153706], [4.304296, 0.443731, 11.631564], [5.535275, 2.478319, 11.042925], [4.303984, 4.510657, 10.445583], [5.535275, 6.57598, 9.908032], [4.279941, 1.271664, 9.324169], [5.535275, 3.283335, 8.705908], [4.280803, 5.309913, 8.165526], [5.535275, 0.064844, 7.436263], [4.25996, 2.140418, 6.911384], [5.535275, 4.152041, 6.398098], [4.249577, 6.054768, 5.823123], [5.535275, 2.442494, 4.85641], [0.617255, 4.971544, 14.389918], [1.845874, 1.277629, 15.436473], [0.616082, 3.266227, 15.917553], [1.845874, 5.381431, 16.427479], [0.61591, 7.382823, 17.060357], [1.845874, 2.066276, 17.67708], [0.616129, 4.135165, 18.195175], [1.845874, 6.166052, 18.790534], [5.535275, 0.826653, 0.324125], [6.76474, 2.905042, 0.885853], [5.535275, 4.937891, 1.473462], [6.765002, 6.975223, 2.05795], [5.535275, 1.665718, 2.595785], [6.765106, 3.718385, 3.215088], [5.535275, 5.730485, 3.815566], [6.766857, 0.451042, 4.33757], [6.765378, 6.955689, 13.907576], [0.616707, 1.69086, 13.399832], [6.766121, 3.691865, 12.771405], [0.615155, 5.754051, 12.14669], [6.766254, 0.443731, 11.631564], [0.620133, 2.478615, 11.039843], [6.766565, 4.510657, 10.445583], [0.616035, 6.590909, 9.874323], [6.790608, 1.271664, 9.324169], [0.628384, 3.287529, 8.706904], [6.789747, 5.309913, 8.165526], [0.673942, 0.02847, 7.525624], [6.81059, 2.140418, 6.911384], [0.639886, 4.134687, 6.406623], [6.820972, 6.054768, 5.823123], [0.617848, 2.443917, 4.845063]]}}, {"cell": "clean Σ5(100) twist boundary", "dft_version": "0.2.0", "k_mesh": [4, 4, 2], "energy_eV": -584519.1276178955, "stress_GPa": [[1.8382, 0.0, -0.0], [0.0, 1.8382, -0.0], [-0.0, -0.0, 0.2944]], "total_site_moment_bohr_magnetons": 81.76, "start_made_by": "relaxation in the learned potential PET-OMat", "start_angstrom": {"symbols": ["Ni", "Ni", "Ni", "Ni", "Ni", "Ni", "Ni", "Ni", "Ni", "Ni", "Ni", "Ni", "Ni", "Ni", "Ni", "Ni", "Ni", "Ni", "Ni", "Ni", "Ni", "Ni", "Ni", "Ni", "Ni", "Ni", "Ni", "Ni", "Ni", "Ni", "Ni", "Ni", "Ni", "Ni", "Ni", "Ni", "Ni", "Ni", "Ni", "Ni", "Ni", "Ni", "Ni", "Ni", "Ni", "Ni", "Ni", "Ni", "Ni", "Ni", "Ni", "Ni", "Ni", "Ni", "Ni", "Ni", "Ni", "Ni", "Ni", "Ni", "Ni", "Ni", "Ni", "Ni", "Ni", "Ni", "Ni", "Ni", "Ni", "Ni", "Ni", "Ni", "Ni", "Ni", "Ni", "Ni", "Ni", "Ni", "Ni", "Ni", "Ni", "Ni", "Ni", "Ni", "Ni", "Ni", "Ni", "Ni", "Ni", "Ni", "Ni", "Ni", "Ni", "Ni", "Ni", "Ni", "Ni", "Ni", "Ni", "Ni"], "cell": [[7.378801, -2.4596, 0.0], [2.4596, 7.378801, 0.0], [0.0, 0.0, 17.910358]], "positions": [[7.440753, 2.481685, 14.490384], [2.401467, 2.464454, 14.490384], [2.470125, 4.872627, 14.490384], [4.92111, 2.47307, 14.270208], [7.372094, 0.073512, 14.490384], [8.627154, 3.716359, 16.165516], [3.704799, 3.686226, 16.165516], [6.13742, 1.259913, 16.165516], [1.215066, 1.22978, 16.165516], [8.61051, 1.243269, 16.227133], [7.38071, -2.446131, 0.010575], [7.368825, 0.003515, 0.010575], [7.370756, 2.484954, 0.010575], [2.471463, 2.461185, 0.010575], [2.473394, 4.942624, 0.010575], [1.215066, 1.22978, 1.765991], [8.61051, 1.243269, 1.704374], [8.627154, 3.716359, 1.765991], [3.704799, 3.686226, 1.765991], [6.13742, 1.259913, 1.765991], [2.401467, 2.464454, 3.441123], [2.470125, 4.872627, 3.441123], [7.38071, -2.446131, 3.661299], [7.372094, 0.073512, 3.441123], [7.440753, 2.481685, 3.441123], [2.750388, 5.713415, 12.396301], [7.091832, -0.767276, 12.396301], [6.599965, 2.761948, 12.396301], [8.61051, 1.243269, 12.616478], [3.242254, 2.184191, 12.396301], [6.909568, 1.00253, 10.72117], [1.472448, 2.001927, 10.72117], [8.369771, 2.944212, 10.72117], [2.932652, 3.943609, 10.72117], [7.38071, -2.446131, 10.659552], [8.61051, 1.243269, 8.965753], [3.184296, 2.223574, 8.965753], [2.711005, 5.655456, 8.965753], [7.131214, -0.709317, 8.965753], [6.657924, 2.722565, 8.965753], [2.932652, 3.943609, 7.210337], [4.92111, 2.47307, 7.271954], [6.909568, 1.00253, 7.210337], [1.472448, 2.001927, 7.210337], [8.369771, 2.944212, 7.210337], [7.091832, -0.767276, 5.535205], [6.599965, 2.761948, 5.535205], [8.61051, 1.243269, 5.315029], [3.242254, 2.184191, 5.535205], [2.750388, 5.713415, 5.535205], [2.521552, 0.022085, 14.490384], [7.320667, 4.924054, 14.490384], [4.929725, -0.046574, 14.490384], [7.38071, -2.446131, 14.270208], [4.912494, 4.992713, 14.490384], [3.707953, 1.256759, 16.165516], [6.164399, -1.232974, 16.165516], [3.67782, 6.179113, 16.165516], [6.134266, 3.68938, 16.165516], [3.69131, -1.216331, 16.227133], [4.92111, 2.47307, 0.010575], [4.909225, 4.922716, 0.010575], [2.451556, 0.025354, 0.010575], [7.390664, 4.920785, 0.010575], [4.932995, 0.023423, 0.010575], [6.134266, 3.68938, 1.765991], [3.69131, -1.216331, 1.704374], [3.707953, 1.256759, 1.765991], [6.164399, -1.232974, 1.765991], [3.67782, 6.179113, 1.765991], [7.320667, 4.924054, 3.441123], [4.929725, -0.046574, 3.441123], [4.92111, 2.47307, 3.661299], [4.912494, 4.992713, 3.441123], [2.521552, 0.022085, 3.441123], [5.209988, 0.794214, 12.396301], [4.632232, 4.151925, 12.396301], [1.680764, 0.302347, 12.396301], [3.69131, -1.216331, 12.616478], [8.161455, 4.643792, 12.396301], [4.449968, 5.921731, 10.72117], [6.391649, 4.461528, 10.72117], [3.450571, 0.484611, 10.72117], [5.392252, -0.975592, 10.72117], [4.92111, 2.47307, 10.659552], [3.69131, -1.216331, 8.965753], [8.103496, 4.683174, 8.965753], [5.170605, 0.736255, 8.965753], [4.671614, 4.209884, 8.965753], [1.738723, 0.262965, 8.965753], [5.392252, -0.975592, 7.210337], [7.38071, -2.446131, 7.271954], [4.449968, 5.921731, 7.210337], [6.391649, 4.461528, 7.210337], [3.450571, 0.484611, 7.210337], [4.632232, 4.151925, 5.535205], [1.680764, 0.302347, 5.535205], [3.69131, -1.216331, 5.315029], [8.161455, 4.643792, 5.535205], [5.209988, 0.794214, 5.535205]]}, "relaxed_by_dft_angstrom": {"symbols": ["Ni", "Ni", "Ni", "Ni", "Ni", "Ni", "Ni", "Ni", "Ni", "Ni", "Ni", "Ni", "Ni", "Ni", "Ni", "Ni", "Ni", "Ni", "Ni", "Ni", "Ni", "Ni", "Ni", "Ni", "Ni", "Ni", "Ni", "Ni", "Ni", "Ni", "Ni", "Ni", "Ni", "Ni", "Ni", "Ni", "Ni", "Ni", "Ni", "Ni", "Ni", "Ni", "Ni", "Ni", "Ni", "Ni", "Ni", "Ni", "Ni", "Ni", "Ni", "Ni", "Ni", "Ni", "Ni", "Ni", "Ni", "Ni", "Ni", "Ni", "Ni", "Ni", "Ni", "Ni", "Ni", "Ni", "Ni", "Ni", "Ni", "Ni", "Ni", "Ni", "Ni", "Ni", "Ni", "Ni", "Ni", "Ni", "Ni", "Ni", "Ni", "Ni", "Ni", "Ni", "Ni", "Ni", "Ni", "Ni", "Ni", "Ni", "Ni", "Ni", "Ni", "Ni", "Ni", "Ni", "Ni", "Ni", "Ni", "Ni"], "cell": [[7.378801, -2.4596, 0.0], [2.4596, 7.378801, 0.0], [0.0, 0.0, 17.910358]], "positions": [[7.438631, 2.476388, 14.48722], [2.403589, 2.469751, 14.48722], [2.464828, 4.874749, 14.48722], [4.92111, 2.47307, 14.270593], [7.377391, 0.07139, 14.48722], [8.626785, 3.713868, 16.164908], [3.702307, 3.686595, 16.164908], [6.139912, 1.259544, 16.164908], [1.215434, 1.232271, 16.164908], [8.61051, 1.24327, 16.226609], [7.38071, -2.446131, 0.010574], [7.368129, 0.004478, 0.010574], [7.371718, 2.485651, 0.010574], [2.470501, 2.460488, 0.010574], [2.474091, 4.941661, 0.010574], [1.215434, 1.232271, 1.766598], [8.61051, 1.24327, 1.704898], [8.626785, 3.713868, 1.766598], [3.702307, 3.686595, 1.766598], [6.139912, 1.259544, 1.766598], [2.403589, 2.469751, 3.444287], [2.464828, 4.874749, 3.444287], [7.38071, -2.446131, 3.660914], [7.377391, 0.07139, 3.444287], [7.438631, 2.476388, 3.444287], [2.744877, 5.714895, 12.399466], [7.097343, -0.768756, 12.399466], [6.598485, 2.756437, 12.399466], [8.61051, 1.24327, 12.616093], [3.243735, 2.189702, 12.399466], [6.907353, 1.003731, 10.721777], [1.471248, 1.999712, 10.721777], [8.370971, 2.946427, 10.721777], [2.934866, 3.942408, 10.721777], [7.38071, -2.446131, 10.660077], [8.61051, 1.24327, 8.965753], [3.184647, 2.222439, 8.965753], [2.71214, 5.655807, 8.965753], [7.13008, -0.709668, 8.965753], [6.657572, 2.7237, 8.965753], [2.934866, 3.942408, 7.209729], [4.92111, 2.47307, 7.27143], [6.907353, 1.003731, 7.209729], [1.471248, 1.999712, 7.209729], [8.370971, 2.946427, 7.209729], [7.097343, -0.768756, 5.532041], [6.598485, 2.756437, 5.532041], [8.61051, 1.24327, 5.315414], [3.243735, 2.189702, 5.532041], [2.744877, 5.714895, 5.532041], [2.51943, 0.016788, 14.48722], [7.322789, 4.929351, 14.48722], [4.924429, -0.044452, 14.48722], [7.38071, -2.446131, 14.270593], [4.917791, 4.990591, 14.48722], [3.707585, 1.254267, 16.164908], [6.161908, -1.232606, 16.164908], [3.680312, 6.178745, 16.164908], [6.134635, 3.691872, 16.164908], [3.69131, -1.216331, 16.226609], [4.92111, 2.47307, 0.010574], [4.908528, 4.923678, 0.010574], [2.452518, 0.026051, 0.010574], [7.389702, 4.920088, 0.010574], [4.933691, 0.022461, 0.010574], [6.134635, 3.691872, 1.766598], [3.69131, -1.216331, 1.704898], [3.707585, 1.254267, 1.766598], [6.161908, -1.232606, 1.766598], [3.680312, 6.178745, 1.766598], [7.322789, 4.929351, 3.444287], [4.924429, -0.044452, 3.444287], [4.92111, 2.47307, 3.660914], [4.917791, 4.990591, 3.444287], [2.51943, 0.016788, 3.444287], [5.204477, 0.795695, 12.399466], [4.637742, 4.150444, 12.399466], [1.679284, 0.296837, 12.399466], [3.69131, -1.216331, 12.616093], [8.162935, 4.649302, 12.399466], [4.447753, 5.922931, 10.721777], [6.390448, 4.459313, 10.721777], [3.451771, 0.486826, 10.721777], [5.394467, -0.976792, 10.721777], [4.92111, 2.47307, 10.660077], [3.69131, -1.216331, 8.965753], [8.103848, 4.68204, 8.965753], [5.17174, 0.736607, 8.965753], [4.670479, 4.209532, 8.965753], [1.738372, 0.264099, 8.965753], [5.394467, -0.976792, 7.209729], [7.38071, -2.446131, 7.27143], [4.447753, 5.922931, 7.209729], [6.390448, 4.459313, 7.209729], [3.451771, 0.486826, 7.209729], [4.637742, 4.150444, 5.532041], [1.679284, 0.296837, 5.532041], [3.69131, -1.216331, 5.315414], [8.162935, 4.649302, 5.532041], [5.204477, 0.795695, 5.532041]]}}, {"cell": "Σ5(100) twist boundary with one Au", "site": "in place of one Ni, 0.0 Å from site 2, 12 neighbours at 2.59–2.63 Å and the next at 3.44", "energy_from_the_grain_eV": -0.812, "dft_version": "0.2.0", "k_mesh": [4, 4, 2], "energy_eV": -591837.3857749439, "stress_GPa": [[0.6469, -0.0, -0.0], [-0.0, 0.6469, 0.0], [-0.0, 0.0, -0.9163]], "total_site_moment_bohr_magnetons": 80.57, "start_made_by": "relaxation in the learned potential PET-OMat", "start_angstrom": {"symbols": ["Ni", "Ni", "Ni", "Au", "Ni", "Ni", "Ni", "Ni", "Ni", "Ni", "Ni", "Ni", "Ni", "Ni", "Ni", "Ni", "Ni", "Ni", "Ni", "Ni", "Ni", "Ni", "Ni", "Ni", "Ni", "Ni", "Ni", "Ni", "Ni", "Ni", "Ni", "Ni", "Ni", "Ni", "Ni", "Ni", "Ni", "Ni", "Ni", "Ni", "Ni", "Ni", "Ni", "Ni", "Ni", "Ni", "Ni", "Ni", "Ni", "Ni", "Ni", "Ni", "Ni", "Ni", "Ni", "Ni", "Ni", "Ni", "Ni", "Ni", "Ni", "Ni", "Ni", "Ni", "Ni", "Ni", "Ni", "Ni", "Ni", "Ni", "Ni", "Ni", "Ni", "Ni", "Ni", "Ni", "Ni", "Ni", "Ni", "Ni", "Ni", "Ni", "Ni", "Ni", "Ni", "Ni", "Ni", "Ni", "Ni", "Ni", "Ni", "Ni", "Ni", "Ni", "Ni", "Ni", "Ni", "Ni", "Ni", "Ni"], "cell": [[7.378801, -2.4596, 0.0], [2.4596, 7.378801, 0.0], [0.0, 0.0, 17.910358]], "positions": [[7.516762, 2.477665, 14.47768], [2.326891, 2.475411, 14.47768], [2.494302, 4.879631, 14.497787], [4.921827, 2.476538, 14.260008], [7.349351, 0.073446, 14.497787], [8.639474, 3.713244, 16.187031], [3.685233, 3.717059, 16.217155], [6.158421, 1.236018, 16.217155], [1.204179, 1.239833, 16.187031], [8.611227, 1.246738, 16.248018], [7.381427, -2.442662, 0.034983], [7.370722, 0.001973, 0.037246], [7.377162, 2.488005, 0.036139], [2.466492, 2.465072, 0.036139], [2.472933, 4.951104, 0.037246], [1.215072, 1.235515, 1.786907], [8.611227, 1.246738, 1.723673], [8.62858, 3.717561, 1.786907], [3.703161, 3.689555, 1.783282], [6.140492, 1.263521, 1.783282], [2.404518, 2.471824, 3.456034], [2.465225, 4.875573, 3.456548], [7.381427, -2.442662, 3.673725], [7.378427, 0.077503, 3.456548], [7.439135, 2.481253, 3.456034], [2.733499, 5.719117, 12.397397], [7.110155, -0.76604, 12.397397], [6.646266, 2.75233, 12.352925], [8.611227, 1.246738, 12.601719], [3.197389, 2.200746, 12.352925], [6.914454, 1.001306, 10.705088], [1.463735, 1.995359, 10.702737], [8.379918, 2.957717, 10.702737], [2.929198, 3.951771, 10.705088], [7.381427, -2.442662, 10.652083], [8.611227, 1.246738, 8.956344], [3.1858, 2.225117, 8.961941], [2.712434, 5.661473, 8.953822], [7.13122, -0.708397, 8.953822], [6.657853, 2.72796, 8.961941], [2.936584, 3.945604, 7.209224], [4.921827, 2.476538, 7.272672], [6.907069, 1.007473, 7.209224], [1.472352, 2.00535, 7.2072], [8.371302, 2.947727, 7.2072], [7.095937, -0.765143, 5.536442], [6.597763, 2.759392, 5.537307], [8.611227, 1.246738, 5.321371], [3.245891, 2.193684, 5.537307], [2.747717, 5.71822, 5.536442], [2.518734, 0.049013, 14.497787], [7.32492, 4.904063, 14.497787], [4.922955, -0.118397, 14.47768], [7.381427, -2.442662, 14.278365], [4.9207, 5.071474, 14.47768], [3.681307, 1.239944, 16.217155], [6.158531, -1.241109, 16.187031], [3.685123, 6.194186, 16.187031], [6.162348, 3.713132, 16.217155], [3.692027, -1.212862, 16.248018], [4.921827, 2.476538, 0.030123], [4.91036, 4.931874, 0.036139], [2.44726, 0.027644, 0.037246], [7.396393, 4.925432, 0.037246], [4.933292, 0.021203, 0.036139], [6.134844, 3.695204, 1.783282], [3.692027, -1.212862, 1.723673], [3.708811, 1.257873, 1.783282], [6.162849, -1.230216, 1.786907], [3.680805, 6.183293, 1.786907], [7.320862, 4.93314, 3.456548], [4.926542, -0.04077, 3.456034], [4.921827, 2.476538, 3.671554], [4.917112, 4.993847, 3.456034], [2.522792, 0.019937, 3.456548], [5.197619, 0.7521, 12.352925], [4.646035, 4.200977, 12.352925], [1.679247, 0.288211, 12.397397], [3.692027, -1.212862, 12.601719], [8.164406, 4.664865, 12.397397], [4.440649, 5.93463, 10.702737], [6.39706, 4.469166, 10.705088], [3.446593, 0.483911, 10.705088], [5.403006, -0.981553, 10.702737], [4.921827, 2.476538, 10.656855], [3.692027, -1.212862, 8.956344], [8.106763, 4.685932, 8.953822], [5.173248, 0.740512, 8.961941], [4.670405, 4.212565, 8.961941], [1.736892, 0.267144, 8.953822], [5.393015, -0.972937, 7.2072], [7.381427, -2.442662, 7.265556], [4.45064, 5.926014, 7.2072], [6.390893, 4.46178, 7.209224], [3.45276, 0.491297, 7.209224], [4.638973, 4.152474, 5.537307], [1.680144, 0.302429, 5.536442], [3.692027, -1.212862, 5.321371], [8.163508, 4.650647, 5.536442], [5.204681, 0.800603, 5.537307]]}, "relaxed_by_dft_angstrom": {"symbols": ["Ni", "Ni", "Ni", "Au", "Ni", "Ni", "Ni", "Ni", "Ni", "Ni", "Ni", "Ni", "Ni", "Ni", "Ni", "Ni", "Ni", "Ni", "Ni", "Ni", "Ni", "Ni", "Ni", "Ni", "Ni", "Ni", "Ni", "Ni", "Ni", "Ni", "Ni", "Ni", "Ni", "Ni", "Ni", "Ni", "Ni", "Ni", "Ni", "Ni", "Ni", "Ni", "Ni", "Ni", "Ni", "Ni", "Ni", "Ni", "Ni", "Ni", "Ni", "Ni", "Ni", "Ni", "Ni", "Ni", "Ni", "Ni", "Ni", "Ni", "Ni", "Ni", "Ni", "Ni", "Ni", "Ni", "Ni", "Ni", "Ni", "Ni", "Ni", "Ni", "Ni", "Ni", "Ni", "Ni", "Ni", "Ni", "Ni", "Ni", "Ni", "Ni", "Ni", "Ni", "Ni", "Ni", "Ni", "Ni", "Ni", "Ni", "Ni", "Ni", "Ni", "Ni", "Ni", "Ni", "Ni", "Ni", "Ni", "Ni"], "cell": [[7.378801, -2.4596, 0.0], [2.4596, 7.378801, 0.0], [0.0, 0.0, 17.910358]], "positions": [[7.512518, 2.481467, 14.477304], [2.331135, 2.47161, 14.477304], [2.482274, 4.886145, 14.502528], [4.921827, 2.476538, 14.251452], [7.361379, 0.066932, 14.502528], [8.636953, 3.714345, 16.188631], [3.683164, 3.715163, 16.217574], [6.16049, 1.237914, 16.217574], [1.206701, 1.238732, 16.188631], [8.611227, 1.246738, 16.246059], [7.381427, -2.442662, 0.036352], [7.370699, 0.003125, 0.035699], [7.37589, 2.488019, 0.03607], [2.467764, 2.465058, 0.03607], [2.472955, 4.949952, 0.035699], [1.215219, 1.235492, 1.786461], [8.611227, 1.246738, 1.722981], [8.628435, 3.717584, 1.786461], [3.703304, 3.689755, 1.783645], [6.140349, 1.263321, 1.783645], [2.404213, 2.471762, 3.456288], [2.464951, 4.875387, 3.456511], [7.381427, -2.442662, 3.672976], [7.378703, 0.07769, 3.456511], [7.43944, 2.481314, 3.456288], [2.742512, 5.719983, 12.401667], [7.101142, -0.766906, 12.401667], [6.651358, 2.750661, 12.346563], [8.611227, 1.246738, 12.604708], [3.192295, 2.202415, 12.346563], [6.914391, 0.999445, 10.704558], [1.464445, 1.996987, 10.704506], [8.379208, 2.956089, 10.704506], [2.929263, 3.953631, 10.704558], [7.381427, -2.442662, 10.652825], [8.611227, 1.246738, 8.955971], [3.185485, 2.225325, 8.960972], [2.713057, 5.662209, 8.954212], [7.130597, -0.709132, 8.954212], [6.658169, 2.727752, 8.960972], [2.936696, 3.946368, 7.20935], [4.921827, 2.476538, 7.273233], [6.906957, 1.006708, 7.20935], [1.472, 2.005876, 7.20656], [8.371653, 2.947201, 7.20656], [7.095093, -0.765512, 5.535851], [6.59758, 2.75982, 5.537332], [8.611227, 1.246738, 5.321596], [3.246074, 2.193256, 5.537332], [2.748561, 5.718589, 5.535851], [2.51222, 0.036986, 14.502528], [7.331434, 4.916091, 14.502528], [4.926755, -0.114153, 14.477304], [7.381427, -2.442662, 14.276567], [4.916898, 5.06723, 14.477304], [3.683202, 1.237876, 16.217574], [6.159633, -1.238588, 16.188631], [3.68402, 6.191664, 16.188631], [6.160451, 3.715201, 16.217574], [3.692027, -1.212862, 16.246059], [4.921827, 2.476538, 0.031091], [4.910346, 4.930601, 0.03607], [2.448413, 0.027666, 0.035699], [7.39524, 4.92541, 0.035699], [4.933307, 0.022475, 0.03607], [6.135044, 3.695061, 1.783645], [3.692027, -1.212862, 1.722981], [3.70861, 1.258016, 1.783645], [6.162873, -1.23007, 1.786461], [3.680781, 6.183147, 1.786461], [7.320675, 4.933414, 3.456511], [4.926603, -0.041075, 3.456288], [4.921827, 2.476538, 3.671214], [4.917051, 4.994152, 3.456288], [2.522978, 0.019662, 3.456511], [5.19595, 0.747007, 12.346563], [4.647704, 4.20607, 12.346563], [1.678382, 0.297223, 12.401667], [3.692027, -1.212862, 12.604708], [8.165271, 4.655853, 12.401667], [4.442276, 5.93392, 10.704506], [6.39892, 4.469103, 10.704558], [3.444734, 0.483974, 10.704558], [5.401378, -0.980843, 10.704506], [4.921827, 2.476538, 10.654771], [3.692027, -1.212862, 8.955971], [8.107497, 4.685308, 8.954212], [5.17304, 0.740196, 8.960972], [4.670614, 4.21288, 8.960972], [1.736157, 0.267768, 8.954212], [5.392489, -0.973288, 7.20656], [7.381427, -2.442662, 7.265494], [4.451164, 5.926365, 7.20656], [6.391657, 4.461669, 7.20935], [3.451997, 0.491408, 7.20935], [4.638545, 4.152291, 5.537332], [1.679776, 0.303272, 5.535851], [3.692027, -1.212862, 5.321596], [8.163877, 4.649805, 5.535851], [5.205109, 0.800786, 5.537332]]}}], "run_times": ["r²SCAN equation of state in the DFT code (1 atoms): 30 s on 16 vCPUs (AMD EPYC).", "vibrations with the learned potential PET-OMat (108 atoms): 71 s on 16 vCPUs (AMD EPYC).", "search for sites, and vibrations, with the learned potential PET-OMat, 4 runs (88 to 108 atoms): 98 to 201 s each on 16 vCPUs (AMD EPYC, Intel Xeon).", "r²SCAN relaxation, 4 runs (100 to 108 atoms): 260 to 1,842 s each on 16 vCPUs (AMD EPYC, Intel Xeon).", "search for the boundary's structure with the learned potential PET-OMat, 3 runs (88 to 100 atoms): 43 to 80 s each on 16 vCPUs (AMD EPYC, Intel Xeon).", "r²SCAN relaxation, 7 runs (88 to 96 atoms): 182 to 1,853 s each on 60 vCPUs (AMD EPYC)."]}